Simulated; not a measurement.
{"material": "H in Ni at 550 K", "family": "solutes at the grain boundaries of a chip's metals", "design": {"metal": "Ni", "solute": "H", "kelvin": 550}, "subject": "A solute's segregation to high-angle grain boundaries of a metal", "method": "The DFT code: r²SCAN with PAW at 420 eV and Gaussian smearing of 0.2 eV, extrapolated to none, with spin where the host is Ni, and a starting spin on solutes that may keep one. One solute lies in a cube of 108 atoms, or at one of three high-angle boundaries in a periodic bicrystal of 88 to 100. The learned potential PET-OMat (or PET-MAD, for O and F in Ni) picks up to four sites at each, and DFT relaxes them. The boundaries' widths, the harmonic vibrations and the thermal expansion come from such a potential. White and Coghlan's isotherm combines the sites. Each energy is corrected, from DFT's stress, for the strain that the cell would release if the grain could swell or the boundary widen. The boundary's stiffness is the potential's.", "check_against_measurements": {"summary": "Fourteen pairs, eleven in Cu or Ni and one each in Al, Pt and Nb, were compared with tracer diffusion, Auger spectra, microanalysis and boundary energies (among them Divinski and co-workers' on Ag, Bi, Ge and Ni in Cu), whose methods can differ by 0.3 eV, and by 0.9 for Fe in Cu. The change between two solutes, which was tested only in Cu and Ni, was 0.28 eV off, against 0.46 for predicting no change (in Cu alone, 0.27 against 0.34), with 17 of 18 large changes in the right direction, and our values were on average 0.2 eV too strong, and up to 0.5, or 0.7 for Co in Nb, a metal that isn't offered because one of our boundaries in it is unsound. The measured values were about 0.6 of ours, so the error grows with the strength, and none stronger than −1.1 eV was checked outside Fe. In Fe, which isn't offered, ten pairs did worse than predicting no change (0.55 against 0.35). Six more pairs, whose measurements are probably only bounds, came out 0.2 to 0.7 eV stronger than those, and nothing checks a solute in Ag, the deepest site or the added volume. The clean boundaries' energies, which the reports print, failed a check against hot metals (0.92 J/m² in Cu, against 0.63).", "properties": {"free energy of segregation to the boundaries": {"bar": "missed, with an error in a change of 0.28 eV on the fourteen pairs that we picked after seeing the measurements and before calculating, which is just at the bar and beats the 0.46 of predicting no change, and of 0.47 eV, with 12 of 18 large changes in the right direction, under the rules as first written, where predicting no change gives 0.39", "least_change_taken_as_resolved": "0.55 eV"}}, "failed": {"a clean boundary's energy": "an error in a change of 0.60 in the logarithm, against a bar of 0.30 and 0.50 for predicting no change"}}, "limits": "Three ordered boundaries stand for a polycrystal's. The sites fill independently, so solutes neither attract nor repel one another, beyond their own images 7 to 10 Å away. Whether the solute would dissolve or precipitate isn't tested. A site is set aside if the boundary rebuilds around it and stays so without the solute. In the small cell one grain can slide about 1 Å towards a solute. Such sites are kept, and their number is rough. A solute with no preference comes out near −0.05 eV, since the sites that are counted can make several monolayers. A solute with spin starts from one state in each cell, and no lower one is sought. In test cells of non-magnetic metals, of which only Cu's had a grain boundary, other starts lowered none by more than 0.13 eV, except Co in Au (0.7 eV).", "values": [{"property": "volume that one dissolved atom adds", "value": 2.16, "unit": "Å³"}, {"property": "free energy of segregation to the boundaries", "value": -0.285, "unit": "eV"}, {"property": "segregation energy at the deepest site that was calculated", "value": -0.306, "unit": "eV"}], "free_energy_of_segregation_eV_by_kelvin": {"400": -0.283, "500": -0.284, "600": -0.286, "700": -0.288, "800": -0.291, "900": -0.293}, "report": "Ni is fcc here, with a = 3.478 Å and a bulk modulus of 220 GPa, and is ferromagnetic, with 0.80 µB an atom.\nIn the grain, H (interstitial, 6 neighbours at 1.78 Å and the next at 3.03) changes the volume by +2.16 Å³, or +21% of one Ni atom's. The learned potential PET-OMat relaxed that cell, and r²SCAN's forces on it were too small to ask for a further step.\nAnother site there (interstitial, 4 neighbours at 1.59 Å and the next at 2.90) is 0.23 eV higher.\nThe energy to move one H from the grain to each site, without vibrations, so that a negative one attracts it. The learned potential PET-OMat picked and first relaxed these sites, and r²SCAN in the DFT code relaxed them further wherever its forces asked for that. A site's number names a place in that clean boundary, and is the same for every solute in this metal. Its count can take in other sites that are nearly alike.\n  Σ5(210) tilt, clean 1.42 J/m² at 0 K:\n    -0.31 eV, counted as 7.4 sites/nm² (interstitial, 5 neighbours at 1.68–1.91 Å and the next at 2.72)\n    -0.29 eV, counted as 7.4 sites/nm² (interstitial, 6 neighbours at 1.79–1.89 Å and the next at 3.14)\n    -0.19 eV, counted as 14.8 sites/nm² (interstitial, 5 neighbours at 1.77–1.80 Å and the next at 2.65)\n    +0.23 eV, counted as 7.4 sites/nm² (in place of one Ni, 1.1 Å from site 1, with like sites only 2.18 Å apart, 4 neighbours at 1.72–1.83 Å and the next at 2.48)\n  Σ9(221) tilt, clean 1.30 J/m² at 0 K:\n    -0.29 eV, counted as 11.0 sites/nm² (interstitial, with like sites only 2.46 Å apart, 5 neighbours at 1.72–1.96 Å and the next at 2.82)\n    -0.25 eV, counted as 11.0 sites/nm² (interstitial, with like sites only 2.46 Å apart, 4 neighbours at 1.70–1.82 Å and the next at 2.34)\n    -0.21 eV, counted as 11.0 sites/nm² (interstitial, with like sites only 2.46 Å apart, 5 neighbours at 1.72–1.87 Å and the next at 2.41)\n  Σ5(100) twist, clean 1.24 J/m² at 0 K:\n    -0.26 eV, counted as 6.6 sites/nm² (interstitial, 4 neighbours at 1.66–1.67 Å and the next at 2.84)\n    -0.23 eV, counted as 13.2 sites/nm² (interstitial, with like sites only 2.12 Å apart, 4 neighbours at 1.69–1.79 Å and the next at 2.23)\n    -0.14 eV, counted as 6.6 sites/nm² (interstitial, 6 neighbours at 1.70–1.99 Å and the next at 3.14)\nTo the three boundaries together, at 550 K and a quarter of a monolayer, the free energy of segregation is -0.28 eV. It would be -0.28 without the vibrations and thermal expansion, which are the learned potential's, on the structures that it relaxed.", "cells": [{"cell": "clean grain", "dft_version": "0.2.0", "k_mesh": [6, 6, 6], "energy_eV": -631290.782181443, "stress_GPa": [[-0.0694, 0.0, 0.0], [0.0, -0.0694, -0.0], [0.0, -0.0, -0.0694]], "total_site_moment_bohr_magnetons": 86.29, "start_made_by": "the ideal lattice", "start_angstrom": {"symbols": ["Ni", "Ni", "Ni", "Ni", "Ni", "Ni", "Ni", "Ni", "Ni", "Ni", "Ni", "Ni", "Ni", "Ni", "Ni", "Ni", "Ni", "Ni", "Ni", "Ni", "Ni", "Ni", "Ni", "Ni", "Ni", "Ni", "Ni", "Ni", "Ni", "Ni", "Ni", "Ni", "Ni", "Ni", "Ni", "Ni", "Ni", "Ni", "Ni", "Ni", "Ni", "Ni", "Ni", "Ni", "Ni", "Ni", "Ni", "Ni", "Ni", "Ni", "Ni", "Ni", "Ni", "Ni", "Ni", "Ni", "Ni", "Ni", "Ni", "Ni", "Ni", "Ni", "Ni", "Ni", "Ni", "Ni", "Ni", "Ni", "Ni", "Ni", "Ni", "Ni", "Ni", "Ni", "Ni", "Ni", "Ni", "Ni", "Ni", "Ni", "Ni", "Ni", "Ni", "Ni", "Ni", "Ni", "Ni", "Ni", "Ni", "Ni", "Ni", "Ni", "Ni", "Ni", "Ni", "Ni", "Ni", "Ni", "Ni", "Ni", "Ni", "Ni", "Ni", "Ni", "Ni", "Ni", "Ni", "Ni"], "cell": [[10.4352, 0.0, 0.0], [0.0, 10.4352, 0.0], [0.0, 0.0, 10.4352]], "positions": [[0.0, 0.0, 0.0], [0.0, 1.7392, 1.7392], [1.7392, 0.0, 1.7392], [1.7392, 1.7392, 0.0], [0.0, 0.0, 3.4784], [0.0, 1.7392, 5.2176], [1.7392, 0.0, 5.2176], [1.7392, 1.7392, 3.4784], [0.0, 0.0, 6.9568], [0.0, 1.7392, 8.696], [1.7392, 0.0, 8.696], [1.7392, 1.7392, 6.9568], [0.0, 3.4784, 0.0], [0.0, 5.2176, 1.7392], [1.7392, 3.4784, 1.7392], [1.7392, 5.2176, 0.0], [0.0, 3.4784, 3.4784], [0.0, 5.2176, 5.2176], [1.7392, 3.4784, 5.2176], [1.7392, 5.2176, 3.4784], [0.0, 3.4784, 6.9568], [0.0, 5.2176, 8.696], [1.7392, 3.4784, 8.696], [1.7392, 5.2176, 6.9568], [0.0, 6.9568, 0.0], [0.0, 8.696, 1.7392], [1.7392, 6.9568, 1.7392], [1.7392, 8.696, 0.0], [0.0, 6.9568, 3.4784], [0.0, 8.696, 5.2176], [1.7392, 6.9568, 5.2176], [1.7392, 8.696, 3.4784], [0.0, 6.9568, 6.9568], [0.0, 8.696, 8.696], [1.7392, 6.9568, 8.696], [1.7392, 8.696, 6.9568], [3.4784, 0.0, 0.0], [3.4784, 1.7392, 1.7392], [5.2176, 0.0, 1.7392], [5.2176, 1.7392, 0.0], [3.4784, 0.0, 3.4784], [3.4784, 1.7392, 5.2176], [5.2176, 0.0, 5.2176], [5.2176, 1.7392, 3.4784], [3.4784, 0.0, 6.9568], [3.4784, 1.7392, 8.696], [5.2176, 0.0, 8.696], [5.2176, 1.7392, 6.9568], [3.4784, 3.4784, 0.0], [3.4784, 5.2176, 1.7392], [5.2176, 3.4784, 1.7392], [5.2176, 5.2176, 0.0], [3.4784, 3.4784, 3.4784], [3.4784, 5.2176, 5.2176], [5.2176, 3.4784, 5.2176], [5.2176, 5.2176, 3.4784], [3.4784, 3.4784, 6.9568], [3.4784, 5.2176, 8.696], [5.2176, 3.4784, 8.696], [5.2176, 5.2176, 6.9568], [3.4784, 6.9568, 0.0], [3.4784, 8.696, 1.7392], [5.2176, 6.9568, 1.7392], [5.2176, 8.696, 0.0], [3.4784, 6.9568, 3.4784], [3.4784, 8.696, 5.2176], [5.2176, 6.9568, 5.2176], [5.2176, 8.696, 3.4784], [3.4784, 6.9568, 6.9568], [3.4784, 8.696, 8.696], [5.2176, 6.9568, 8.696], [5.2176, 8.696, 6.9568], [6.9568, 0.0, 0.0], [6.9568, 1.7392, 1.7392], [8.696, 0.0, 1.7392], [8.696, 1.7392, 0.0], [6.9568, 0.0, 3.4784], [6.9568, 1.7392, 5.2176], [8.696, 0.0, 5.2176], [8.696, 1.7392, 3.4784], [6.9568, 0.0, 6.9568], [6.9568, 1.7392, 8.696], [8.696, 0.0, 8.696], [8.696, 1.7392, 6.9568], [6.9568, 3.4784, 0.0], [6.9568, 5.2176, 1.7392], [8.696, 3.4784, 1.7392], [8.696, 5.2176, 0.0], [6.9568, 3.4784, 3.4784], [6.9568, 5.2176, 5.2176], [8.696, 3.4784, 5.2176], [8.696, 5.2176, 3.4784], [6.9568, 3.4784, 6.9568], [6.9568, 5.2176, 8.696], [8.696, 3.4784, 8.696], [8.696, 5.2176, 6.9568], [6.9568, 6.9568, 0.0], [6.9568, 8.696, 1.7392], [8.696, 6.9568, 1.7392], [8.696, 8.696, 0.0], [6.9568, 6.9568, 3.4784], [6.9568, 8.696, 5.2176], [8.696, 6.9568, 5.2176], [8.696, 8.696, 3.4784], [6.9568, 6.9568, 6.9568], [6.9568, 8.696, 8.696], [8.696, 6.9568, 8.696], [8.696, 8.696, 6.9568]]}, "relaxed_by_dft_angstrom": {"symbols": ["Ni", "Ni", "Ni", "Ni", "Ni", "Ni", "Ni", "Ni", "Ni", "Ni", "Ni", "Ni", "Ni", "Ni", "Ni", "Ni", "Ni", "Ni", "Ni", "Ni", "Ni", "Ni", "Ni", "Ni", "Ni", "Ni", "Ni", "Ni", "Ni", "Ni", "Ni", "Ni", "Ni", "Ni", "Ni", "Ni", "Ni", "Ni", "Ni", "Ni", "Ni", "Ni", "Ni", "Ni", "Ni", "Ni", "Ni", "Ni", "Ni", "Ni", "Ni", "Ni", "Ni", "Ni", "Ni", "Ni", "Ni", "Ni", "Ni", "Ni", "Ni", "Ni", "Ni", "Ni", "Ni", "Ni", "Ni", "Ni", "Ni", "Ni", "Ni", "Ni", "Ni", "Ni", "Ni", "Ni", "Ni", "Ni", "Ni", "Ni", "Ni", "Ni", "Ni", "Ni", "Ni", "Ni", "Ni", "Ni", "Ni", "Ni", "Ni", "Ni", "Ni", "Ni", "Ni", "Ni", "Ni", "Ni", "Ni", "Ni", "Ni", "Ni", "Ni", "Ni", "Ni", "Ni", "Ni", "Ni"], "cell": [[10.4352, 0.0, 0.0], [0.0, 10.4352, 0.0], [0.0, 0.0, 10.4352]], "positions": [[-0.0, -0.0, -0.0], [-0.0, 1.7392, 1.7392], [1.7392, -0.0, 1.7392], [1.7392, 1.7392, -0.0], [-0.0, -0.0, 3.4784], [-0.0, 1.7392, 5.2176], [1.7392, -0.0, 5.2176], [1.7392, 1.7392, 3.4784], [-0.0, -0.0, 6.9568], [-0.0, 1.7392, 8.696], [1.7392, -0.0, 8.696], [1.7392, 1.7392, 6.9568], [-0.0, 3.4784, -0.0], [-0.0, 5.2176, 1.7392], [1.7392, 3.4784, 1.7392], [1.7392, 5.2176, -0.0], [-0.0, 3.4784, 3.4784], [-0.0, 5.2176, 5.2176], [1.7392, 3.4784, 5.2176], [1.7392, 5.2176, 3.4784], [-0.0, 3.4784, 6.9568], [-0.0, 5.2176, 8.696], [1.7392, 3.4784, 8.696], [1.7392, 5.2176, 6.9568], [-0.0, 6.9568, -0.0], [-0.0, 8.696, 1.7392], [1.7392, 6.9568, 1.7392], [1.7392, 8.696, -0.0], [-0.0, 6.9568, 3.4784], [-0.0, 8.696, 5.2176], [1.7392, 6.9568, 5.2176], [1.7392, 8.696, 3.4784], [-0.0, 6.9568, 6.9568], [-0.0, 8.696, 8.696], [1.7392, 6.9568, 8.696], [1.7392, 8.696, 6.9568], [3.4784, -0.0, -0.0], [3.4784, 1.7392, 1.7392], [5.2176, -0.0, 1.7392], [5.2176, 1.7392, -0.0], [3.4784, -0.0, 3.4784], [3.4784, 1.7392, 5.2176], [5.2176, -0.0, 5.2176], [5.2176, 1.7392, 3.4784], [3.4784, -0.0, 6.9568], [3.4784, 1.7392, 8.696], [5.2176, -0.0, 8.696], [5.2176, 1.7392, 6.9568], [3.4784, 3.4784, -0.0], [3.4784, 5.2176, 1.7392], [5.2176, 3.4784, 1.7392], [5.2176, 5.2176, -0.0], [3.4784, 3.4784, 3.4784], [3.4784, 5.2176, 5.2176], [5.2176, 3.4784, 5.2176], [5.2176, 5.2176, 3.4784], [3.4784, 3.4784, 6.9568], [3.4784, 5.2176, 8.696], [5.2176, 3.4784, 8.696], [5.2176, 5.2176, 6.9568], [3.4784, 6.9568, -0.0], [3.4784, 8.696, 1.7392], [5.2176, 6.9568, 1.7392], [5.2176, 8.696, -0.0], [3.4784, 6.9568, 3.4784], [3.4784, 8.696, 5.2176], [5.2176, 6.9568, 5.2176], [5.2176, 8.696, 3.4784], [3.4784, 6.9568, 6.9568], [3.4784, 8.696, 8.696], [5.2176, 6.9568, 8.696], [5.2176, 8.696, 6.9568], [6.9568, -0.0, -0.0], [6.9568, 1.7392, 1.7392], [8.696, -0.0, 1.7392], [8.696, 1.7392, -0.0], [6.9568, -0.0, 3.4784], [6.9568, 1.7392, 5.2176], [8.696, -0.0, 5.2176], [8.696, 1.7392, 3.4784], [6.9568, -0.0, 6.9568], [6.9568, 1.7392, 8.696], [8.696, -0.0, 8.696], [8.696, 1.7392, 6.9568], [6.9568, 3.4784, -0.0], [6.9568, 5.2176, 1.7392], [8.696, 3.4784, 1.7392], [8.696, 5.2176, -0.0], [6.9568, 3.4784, 3.4784], [6.9568, 5.2176, 5.2176], [8.696, 3.4784, 5.2176], [8.696, 5.2176, 3.4784], [6.9568, 3.4784, 6.9568], [6.9568, 5.2176, 8.696], [8.696, 3.4784, 8.696], [8.696, 5.2176, 6.9568], [6.9568, 6.9568, -0.0], [6.9568, 8.696, 1.7392], [8.696, 6.9568, 1.7392], [8.696, 8.696, -0.0], [6.9568, 6.9568, 3.4784], [6.9568, 8.696, 5.2176], [8.696, 6.9568, 5.2176], [8.696, 8.696, 3.4784], [6.9568, 6.9568, 6.9568], [6.9568, 8.696, 8.696], [8.696, 6.9568, 8.696], [8.696, 8.696, 6.9568]]}}, {"cell": "grain with one H", "site": "interstitial, 6 neighbours at 1.78 Å and the next at 3.03", "energy_from_the_grain_eV": 0.0, "dft_version": "0.2.0", "k_mesh": [6, 6, 6], "energy_eV": -631306.4961386429, "stress_GPa": [[-0.4879, -0.0, -0.0], [-0.0, -0.4879, -0.0], [-0.0, -0.0, -0.4879]], "total_site_moment_bohr_magnetons": 85.5, "start_made_by": "relaxation in the learned potential PET-OMat", "start_angstrom": {"symbols": ["Ni", "Ni", "Ni", "Ni", "Ni", "Ni", "Ni", "Ni", "Ni", "Ni", "Ni", "Ni", "Ni", "Ni", "Ni", "Ni", "Ni", "Ni", "Ni", "Ni", "Ni", "Ni", "Ni", "Ni", "Ni", "Ni", "Ni", "Ni", "Ni", "Ni", "Ni", "Ni", "Ni", "Ni", "Ni", "Ni", "Ni", "Ni", "Ni", "Ni", "Ni", "Ni", "Ni", "Ni", "Ni", "Ni", "Ni", "Ni", "Ni", "Ni", "Ni", "Ni", "Ni", "Ni", "Ni", "Ni", "Ni", "Ni", "Ni", "Ni", "Ni", "Ni", "Ni", "Ni", "Ni", "Ni", "Ni", "Ni", "Ni", "Ni", "Ni", "Ni", "Ni", "Ni", "Ni", "Ni", "Ni", "Ni", "Ni", "Ni", "Ni", "Ni", "Ni", "Ni", "Ni", "Ni", "Ni", "Ni", "Ni", "Ni", "Ni", "Ni", "Ni", "Ni", "Ni", "Ni", "Ni", "Ni", "Ni", "Ni", "Ni", "Ni", "Ni", "Ni", "Ni", "Ni", "Ni", "Ni", "H"], "cell": [[10.4352, 0.0, 0.0], [0.0, 10.4352, 0.0], [0.0, 0.0, 10.4352]], "positions": [[-0.03488, 0.002831, 0.005463], [-0.007434, 1.750824, 1.753456], [1.740559, 0.002831, 1.780902], [1.740559, 1.77827, 0.005463], [-0.003159, 0.002831, 3.487691], [0.000153, 1.743237, 5.223063], [1.740559, 0.002831, 5.223063], [1.740559, 1.746549, 3.487691], [-0.003159, 0.002831, 6.958435], [-0.007434, 1.750824, 8.69267], [1.740559, 0.002831, 8.665224], [1.740559, 1.746549, 6.958435], [-0.003159, 3.485059, 0.005463], [0.000153, 5.220431, 1.745869], [1.740559, 3.485059, 1.749181], [1.740559, 5.220431, 0.005463], [5.8e-05, 3.483634, 3.486266], [0.000431, 5.220431, 5.223063], [1.740559, 3.482888, 5.223063], [1.740559, 5.220431, 3.48552], [5.8e-05, 3.483634, 6.95986], [0.000153, 5.220431, 8.700257], [1.740559, 3.485059, 8.696945], [1.740559, 5.220431, 6.960606], [-0.003159, 6.955803, 0.005463], [-0.007434, 8.690038, 1.753456], [1.740559, 6.955803, 1.749181], [1.740559, 8.662592, 0.005463], [5.8e-05, 6.957228, 3.486266], [0.000153, 8.697625, 5.223063], [1.740559, 6.957974, 5.223063], [1.740559, 8.694313, 3.487691], [5.8e-05, 6.957228, 6.95986], [-0.007434, 8.690038, 8.69267], [1.740559, 6.955803, 8.696945], [1.740559, 8.694313, 6.958435], [3.515998, 0.002831, 0.005463], [3.488552, 1.750824, 1.753456], [5.222787, 0.002831, 1.749181], [5.222787, 1.746549, 0.005463], [3.484277, 0.002831, 3.487691], [3.480965, 1.743237, 5.223063], [5.220616, 0.002831, 5.223063], [5.221362, 1.743332, 3.486266], [3.484277, 0.002831, 6.958435], [3.488552, 1.750824, 8.69267], [5.222787, 0.002831, 8.696945], [5.221362, 1.743332, 6.95986], [3.484277, 3.485059, 0.005463], [3.480965, 5.220431, 1.745869], [5.221362, 3.483634, 1.745964], [5.220616, 5.220431, 0.005463], [3.481061, 3.483634, 3.486266], [3.480687, 5.220431, 5.223063], [5.22003, 3.482302, 5.223063], [5.22003, 5.220431, 3.484934], [3.481061, 3.483634, 6.95986], [3.480965, 5.220431, 8.700257], [5.221362, 3.483634, 8.700161], [5.22003, 5.220431, 6.961192], [3.484277, 6.955803, 0.005463], [3.488552, 8.690038, 1.753456], [5.221362, 6.957228, 1.745964], [5.222787, 8.694313, 0.005463], [3.481061, 6.957228, 3.486266], [3.480965, 8.697625, 5.223063], [5.22003, 6.95856, 5.223063], [5.221362, 8.69753, 3.486266], [3.481061, 6.957228, 6.95986], [3.488552, 8.690038, 8.69267], [5.221362, 6.957228, 8.700161], [5.221362, 8.69753, 6.95986], [6.958159, 0.002831, 0.005463], [6.958159, 1.743237, 1.745869], [8.693531, 0.002831, 1.749181], [8.693531, 1.746549, 0.005463], [6.958159, 0.002831, 3.48552], [6.958159, 1.742959, 5.223063], [8.695702, 0.002831, 5.223063], [8.694956, 1.743332, 3.486266], [6.958159, 0.002831, 6.960606], [6.958159, 1.743237, 8.700257], [8.693531, 0.002831, 8.696945], [8.694956, 1.743332, 6.95986], [6.958159, 3.482888, 0.005463], [6.958159, 5.220431, 1.745591], [8.694956, 3.483634, 1.745964], [8.695702, 5.220431, 0.005463], [6.958159, 3.482302, 3.484934], [6.958159, 5.220431, 5.223063], [8.696288, 3.482302, 5.223063], [8.696288, 5.220431, 3.484934], [6.958159, 3.482302, 6.961192], [6.958159, 5.220431, 8.700535], [8.694956, 3.483634, 8.700161], [8.696288, 5.220431, 6.961192], [6.958159, 6.957974, 0.005463], [6.958159, 8.697625, 1.745869], [8.694956, 6.957228, 1.745964], [8.693531, 8.694313, 0.005463], [6.958159, 6.95856, 3.484934], [6.958159, 8.697903, 5.223063], [8.696288, 6.95856, 5.223063], [8.694956, 8.69753, 3.486266], [6.958159, 6.95856, 6.961192], [6.958159, 8.697625, 8.700257], [8.694956, 6.957228, 8.700161], [8.694956, 8.69753, 6.95986], [1.740559, 0.002831, 0.005463]]}, "relaxed_by_dft_angstrom": {"symbols": ["Ni", "Ni", "Ni", "Ni", "Ni", "Ni", "Ni", "Ni", "Ni", "Ni", "Ni", "Ni", "Ni", "Ni", "Ni", "Ni", "Ni", "Ni", "Ni", "Ni", "Ni", "Ni", "Ni", "Ni", "Ni", "Ni", "Ni", "Ni", "Ni", "Ni", "Ni", "Ni", "Ni", "Ni", "Ni", "Ni", "Ni", "Ni", "Ni", "Ni", "Ni", "Ni", "Ni", "Ni", "Ni", "Ni", "Ni", "Ni", "Ni", "Ni", "Ni", "Ni", "Ni", "Ni", "Ni", "Ni", "Ni", "Ni", "Ni", "Ni", "Ni", "Ni", "Ni", "Ni", "Ni", "Ni", "Ni", "Ni", "Ni", "Ni", "Ni", "Ni", "Ni", "Ni", "Ni", "Ni", "Ni", "Ni", "Ni", "Ni", "Ni", "Ni", "Ni", "Ni", "Ni", "Ni", "Ni", "Ni", "Ni", "Ni", "Ni", "Ni", "Ni", "Ni", "Ni", "Ni", "Ni", "Ni", "Ni", "Ni", "Ni", "Ni", "Ni", "Ni", "Ni", "Ni", "Ni", "Ni", "H"], "cell": [[10.4352, 0.0, 0.0], [0.0, 10.4352, 0.0], [0.0, 0.0, 10.4352]], "positions": [[-0.03488, 0.002831, 0.005463], [-0.007434, 1.750824, 1.753456], [1.740559, 0.002831, 1.780902], [1.740559, 1.77827, 0.005463], [-0.003159, 0.002831, 3.487691], [0.000153, 1.743237, 5.223063], [1.740559, 0.002831, 5.223063], [1.740559, 1.746549, 3.487691], [-0.003159, 0.002831, 6.958435], [-0.007434, 1.750824, 8.69267], [1.740559, 0.002831, 8.665224], [1.740559, 1.746549, 6.958435], [-0.003159, 3.485059, 0.005463], [0.000153, 5.220431, 1.745869], [1.740559, 3.485059, 1.749181], [1.740559, 5.220431, 0.005463], [5.8e-05, 3.483634, 3.486266], [0.000431, 5.220431, 5.223063], [1.740559, 3.482888, 5.223063], [1.740559, 5.220431, 3.48552], [5.8e-05, 3.483634, 6.95986], [0.000153, 5.220431, 8.700257], [1.740559, 3.485059, 8.696945], [1.740559, 5.220431, 6.960606], [-0.003159, 6.955803, 0.005463], [-0.007434, 8.690038, 1.753456], [1.740559, 6.955803, 1.749181], [1.740559, 8.662592, 0.005463], [5.8e-05, 6.957228, 3.486266], [0.000153, 8.697625, 5.223063], [1.740559, 6.957974, 5.223063], [1.740559, 8.694313, 3.487691], [5.8e-05, 6.957228, 6.95986], [-0.007434, 8.690038, 8.69267], [1.740559, 6.955803, 8.696945], [1.740559, 8.694313, 6.958435], [3.515998, 0.002831, 0.005463], [3.488552, 1.750824, 1.753456], [5.222787, 0.002831, 1.749181], [5.222787, 1.746549, 0.005463], [3.484277, 0.002831, 3.487691], [3.480965, 1.743237, 5.223063], [5.220616, 0.002831, 5.223063], [5.221362, 1.743332, 3.486266], [3.484277, 0.002831, 6.958435], [3.488552, 1.750824, 8.69267], [5.222787, 0.002831, 8.696945], [5.221362, 1.743332, 6.95986], [3.484277, 3.485059, 0.005463], [3.480965, 5.220431, 1.745869], [5.221362, 3.483634, 1.745964], [5.220616, 5.220431, 0.005463], [3.48106, 3.483634, 3.486266], [3.480687, 5.220431, 5.223063], [5.22003, 3.482302, 5.223063], [5.22003, 5.220431, 3.484934], [3.48106, 3.483634, 6.95986], [3.480965, 5.220431, 8.700257], [5.221362, 3.483634, 8.700162], [5.22003, 5.220431, 6.961192], [3.484277, 6.955803, 0.005463], [3.488552, 8.690038, 1.753456], [5.221362, 6.957228, 1.745964], [5.222787, 8.694313, 0.005463], [3.48106, 6.957228, 3.486266], [3.480965, 8.697625, 5.223063], [5.22003, 6.95856, 5.223063], [5.221362, 8.69753, 3.486266], [3.48106, 6.957228, 6.95986], [3.488552, 8.690038, 8.69267], [5.221362, 6.957228, 8.700162], [5.221362, 8.69753, 6.95986], [6.958159, 0.002831, 0.005463], [6.958159, 1.743237, 1.745869], [8.693531, 0.002831, 1.749181], [8.693531, 1.746549, 0.005463], [6.958159, 0.002831, 3.48552], [6.958159, 1.742959, 5.223063], [8.695702, 0.002831, 5.223063], [8.694956, 1.743332, 3.486266], [6.958159, 0.002831, 6.960606], [6.958159, 1.743237, 8.700257], [8.693531, 0.002831, 8.696945], [8.694956, 1.743332, 6.95986], [6.958159, 3.482888, 0.005463], [6.958159, 5.220431, 1.745591], [8.694956, 3.483634, 1.745964], [8.695702, 5.220431, 0.005463], [6.958159, 3.482302, 3.484934], [6.958159, 5.220431, 5.223063], [8.696288, 3.482302, 5.223063], [8.696288, 5.220431, 3.484934], [6.958159, 3.482302, 6.961192], [6.958159, 5.220431, 8.700535], [8.694956, 3.483634, 8.700162], [8.696288, 5.220431, 6.961192], [6.958159, 6.957974, 0.005463], [6.958159, 8.697625, 1.745869], [8.694956, 6.957228, 1.745964], [8.693531, 8.694313, 0.005463], [6.958159, 6.95856, 3.484934], [6.958159, 8.697903, 5.223063], [8.696288, 6.95856, 5.223063], [8.694956, 8.69753, 3.486266], [6.958159, 6.95856, 6.961192], [6.958159, 8.697625, 8.700257], [8.694956, 6.957228, 8.700162], [8.694956, 8.69753, 6.95986], [1.740559, 0.002831, 0.005463]]}}, {"cell": "grain with one H", "site": "interstitial, 4 neighbours at 1.59 Å and the next at 2.90", "energy_from_the_grain_eV": 0.225, "dft_version": "0.2.0", "k_mesh": [6, 6, 6], "energy_eV": -631306.2674880973, "stress_GPa": [[-0.69, 0.0, 0.0], [0.0, -0.69, 0.0], [0.0, 0.0, -0.69]], "total_site_moment_bohr_magnetons": 85.36, "start_made_by": "relaxation in the learned potential PET-OMat", "start_angstrom": {"symbols": ["Ni", "Ni", "Ni", "Ni", "Ni", "Ni", "Ni", "Ni", "Ni", "Ni", "Ni", "Ni", "Ni", "Ni", "Ni", "Ni", "Ni", "Ni", "Ni", "Ni", "Ni", "Ni", "Ni", "Ni", "Ni", "Ni", "Ni", "Ni", "Ni", "Ni", "Ni", "Ni", "Ni", "Ni", "Ni", "Ni", "Ni", "Ni", "Ni", "Ni", "Ni", "Ni", "Ni", "Ni", "Ni", "Ni", "Ni", "Ni", "Ni", "Ni", "Ni", "Ni", "Ni", "Ni", "Ni", "Ni", "Ni", "Ni", "Ni", "Ni", "Ni", "Ni", "Ni", "Ni", "Ni", "Ni", "Ni", "Ni", "Ni", "Ni", "Ni", "Ni", "Ni", "Ni", "Ni", "Ni", "Ni", "Ni", "Ni", "Ni", "Ni", "Ni", "Ni", "Ni", "Ni", "Ni", "Ni", "Ni", "Ni", "Ni", "Ni", "Ni", "Ni", "Ni", "Ni", "Ni", "Ni", "Ni", "Ni", "Ni", "Ni", "Ni", "Ni", "Ni", "Ni", "Ni", "Ni", "Ni", "H"], "cell": [[10.4352, 0.0, 0.0], [0.0, 10.4352, 0.0], [0.0, 0.0, 10.4352]], "positions": [[-0.049035, -0.047562, -0.044931], [-0.049035, 1.792425, 1.795056], [1.790952, -0.047562, 1.795056], [1.790952, 1.792425, -0.044931], [-0.003639, -0.002167, 3.493757], [0.000802, 1.742588, 5.223113], [1.741115, 0.002275, 5.223113], [1.745557, 1.747029, 3.493757], [0.000802, 0.002275, 6.962213], [-0.003639, 1.747029, 8.691569], [1.745557, -0.002167, 8.691569], [1.741115, 1.742588, 6.962213], [-0.003639, 3.491126, 0.000465], [0.000802, 5.220481, 1.74522], [1.745557, 3.491126, 1.749661], [1.741115, 5.220481, 0.004906], [-0.000941, 3.49459, 3.497222], [0.000304, 5.223122, 5.225754], [1.741713, 3.483699, 5.225496], [1.741713, 5.222864, 3.486331], [0.000205, 3.483699, 6.95983], [0.000205, 5.222864, 8.698995], [1.742859, 3.49459, 8.688104], [1.741614, 5.223122, 6.959572], [0.000802, 6.959581, 0.004906], [-0.003639, 8.688937, 1.749661], [1.741115, 6.959581, 1.74522], [1.745557, 8.688937, 0.000465], [0.000205, 6.957198, 3.486331], [0.000205, 8.696363, 5.225496], [1.741614, 6.95694, 5.225754], [1.742859, 8.685472, 3.497222], [0.000304, 6.95694, 6.959572], [-0.000941, 8.685472, 8.688104], [1.741713, 6.957198, 8.698995], [1.741713, 8.696363, 6.95983], [3.489653, -0.002167, 0.000465], [3.489653, 1.747029, 1.749661], [5.219009, 0.002275, 1.74522], [5.219009, 1.742588, 0.004906], [3.493118, 0.000531, 3.497222], [3.482227, 1.743185, 5.225496], [5.22165, 0.001776, 5.225754], [5.221392, 1.743185, 3.486331], [3.482227, 0.001677, 6.95983], [3.493118, 1.744332, 8.688104], [5.221392, 0.001677, 8.698995], [5.22165, 1.743086, 6.959572], [3.493118, 3.49459, 0.003163], [3.482227, 5.222864, 1.745817], [5.221392, 3.483699, 1.745817], [5.22165, 5.223122, 0.004408], [3.4813, 3.482772, 3.485404], [3.481362, 5.220841, 5.223473], [5.219369, 3.482834, 5.223473], [5.219369, 5.220841, 3.485466], [3.482517, 3.483989, 6.95928], [3.482517, 5.223414, 8.698705], [5.221942, 3.483989, 8.698705], [5.219933, 5.221405, 6.961289], [3.482227, 6.957198, 0.004309], [3.493118, 8.685472, 1.746963], [5.22165, 6.95694, 1.745718], [5.221392, 8.696363, 0.004309], [3.482517, 6.956648, 3.486621], [3.482517, 8.696073, 5.226046], [5.219933, 6.958658, 5.224037], [5.221942, 8.696073, 3.486621], [3.481362, 6.959221, 6.961853], [3.4813, 8.69729, 8.699922], [5.219369, 6.959221, 8.69986], [5.219369, 8.697228, 6.961853], [6.958109, 0.002275, 0.004906], [6.958109, 1.742588, 1.74522], [8.687465, -0.002167, 1.749661], [8.687465, 1.747029, 0.000465], [6.955726, 0.001677, 3.486331], [6.955468, 1.743086, 5.225754], [8.694891, 0.001677, 5.225496], [8.684, 1.744332, 3.497222], [6.955468, 0.001776, 6.959572], [6.955726, 1.743185, 8.698995], [8.684, 0.000531, 8.688104], [8.694891, 1.743185, 6.95983], [6.955726, 3.483699, 0.004309], [6.955468, 5.223122, 1.745718], [8.684, 3.49459, 1.746963], [8.694891, 5.222864, 0.004309], [6.955176, 3.483989, 3.486621], [6.957185, 5.221405, 5.224037], [8.694601, 3.483989, 5.226046], [8.694601, 5.223414, 3.486621], [6.957749, 3.482834, 6.961853], [6.957749, 5.220841, 8.69986], [8.695818, 3.482772, 8.699922], [8.695756, 5.220841, 6.961853], [6.955468, 6.95694, 0.004408], [6.955726, 8.696363, 1.745817], [8.694891, 6.957198, 1.745817], [8.684, 8.685472, 0.003163], [6.957749, 6.959221, 3.485466], [6.957749, 8.697228, 5.223473], [8.695756, 6.959221, 5.223473], [8.695818, 8.69729, 3.485404], [6.957185, 6.958658, 6.961289], [6.955176, 8.696073, 8.698705], [8.694601, 6.956648, 8.698705], [8.694601, 8.696073, 6.95928], [0.870959, 0.872431, 0.875063]]}, "relaxed_by_dft_angstrom": {"symbols": ["Ni", "Ni", "Ni", "Ni", "Ni", "Ni", "Ni", "Ni", "Ni", "Ni", "Ni", "Ni", "Ni", "Ni", "Ni", "Ni", "Ni", "Ni", "Ni", "Ni", "Ni", "Ni", "Ni", "Ni", "Ni", "Ni", "Ni", "Ni", "Ni", "Ni", "Ni", "Ni", "Ni", "Ni", "Ni", "Ni", "Ni", "Ni", "Ni", "Ni", "Ni", "Ni", "Ni", "Ni", "Ni", "Ni", "Ni", "Ni", "Ni", "Ni", "Ni", "Ni", "Ni", "Ni", "Ni", "Ni", "Ni", "Ni", "Ni", "Ni", "Ni", "Ni", "Ni", "Ni", "Ni", "Ni", "Ni", "Ni", "Ni", "Ni", "Ni", "Ni", "Ni", "Ni", "Ni", "Ni", "Ni", "Ni", "Ni", "Ni", "Ni", "Ni", "Ni", "Ni", "Ni", "Ni", "Ni", "Ni", "Ni", "Ni", "Ni", "Ni", "Ni", "Ni", "Ni", "Ni", "Ni", "Ni", "Ni", "Ni", "Ni", "Ni", "Ni", "Ni", "Ni", "Ni", "Ni", "Ni", "H"], "cell": [[10.4352, 0.0, 0.0], [0.0, 10.4352, 0.0], [0.0, 0.0, 10.4352]], "positions": [[-0.049035, -0.047562, -0.044931], [-0.049035, 1.792425, 1.795056], [1.790952, -0.047562, 1.795056], [1.790952, 1.792425, -0.044931], [-0.003639, -0.002167, 3.493757], [0.000802, 1.742588, 5.223113], [1.741116, 0.002274, 5.223113], [1.745557, 1.747029, 3.493757], [0.000802, 0.002274, 6.962213], [-0.003639, 1.747029, 8.691569], [1.745557, -0.002167, 8.691569], [1.741116, 1.742588, 6.962213], [-0.003639, 3.491125, 0.000465], [0.000802, 5.220481, 1.74522], [1.745557, 3.491125, 1.749661], [1.741116, 5.220481, 0.004906], [-0.000941, 3.49459, 3.497222], [0.000304, 5.223122, 5.225754], [1.741713, 3.483699, 5.225496], [1.741713, 5.222864, 3.486331], [0.000205, 3.483699, 6.95983], [0.000205, 5.222864, 8.698995], [1.742859, 3.49459, 8.688104], [1.741614, 5.223122, 6.959572], [0.000802, 6.959581, 0.004906], [-0.003639, 8.688937, 1.749661], [1.741116, 6.959581, 1.74522], [1.745557, 8.688937, 0.000465], [0.000205, 6.957198, 3.486331], [0.000205, 8.696363, 5.225496], [1.741614, 6.95694, 5.225754], [1.742859, 8.685472, 3.497222], [0.000304, 6.95694, 6.959572], [-0.000941, 8.685472, 8.688104], [1.741713, 6.957198, 8.698995], [1.741713, 8.696363, 6.95983], [3.489653, -0.002167, 0.000465], [3.489653, 1.747029, 1.749661], [5.219009, 0.002274, 1.74522], [5.219009, 1.742588, 0.004906], [3.493118, 0.000531, 3.497222], [3.482227, 1.743185, 5.225496], [5.22165, 0.001776, 5.225754], [5.221392, 1.743185, 3.486331], [3.482227, 0.001677, 6.95983], [3.493118, 1.744331, 8.688104], [5.221392, 0.001677, 8.698995], [5.22165, 1.743086, 6.959572], [3.493118, 3.49459, 0.003163], [3.482227, 5.222864, 1.745817], [5.221392, 3.483699, 1.745817], [5.22165, 5.223122, 0.004408], [3.4813, 3.482772, 3.485404], [3.481362, 5.220841, 5.223473], [5.219369, 3.482834, 5.223473], [5.219369, 5.220841, 3.485466], [3.482517, 3.483989, 6.95928], [3.482517, 5.223414, 8.698705], [5.221942, 3.483989, 8.698705], [5.219933, 5.221405, 6.961289], [3.482227, 6.957198, 0.004309], [3.493118, 8.685472, 1.746963], [5.22165, 6.95694, 1.745718], [5.221392, 8.696363, 0.004309], [3.482517, 6.956648, 3.486621], [3.482517, 8.696073, 5.226046], [5.219933, 6.958657, 5.224037], [5.221942, 8.696073, 3.486621], [3.481362, 6.959221, 6.961853], [3.4813, 8.69729, 8.699922], [5.219369, 6.959221, 8.69986], [5.219369, 8.697228, 6.961853], [6.958109, 0.002274, 0.004906], [6.958109, 1.742588, 1.74522], [8.687465, -0.002167, 1.749661], [8.687465, 1.747029, 0.000465], [6.955726, 0.001677, 3.486331], [6.955468, 1.743086, 5.225754], [8.694891, 0.001677, 5.225496], [8.684, 1.744331, 3.497222], [6.955468, 0.001776, 6.959572], [6.955726, 1.743185, 8.698995], [8.684, 0.000531, 8.688104], [8.694891, 1.743185, 6.95983], [6.955726, 3.483699, 0.004309], [6.955468, 5.223122, 1.745718], [8.684, 3.49459, 1.746963], [8.694891, 5.222864, 0.004309], [6.955176, 3.483989, 3.486621], [6.957185, 5.221405, 5.224037], [8.694601, 3.483989, 5.226046], [8.694601, 5.223414, 3.486621], [6.957749, 3.482834, 6.961853], [6.957749, 5.220841, 8.69986], [8.695818, 3.482772, 8.699922], [8.695756, 5.220841, 6.961853], [6.955468, 6.95694, 0.004408], [6.955726, 8.696363, 1.745817], [8.694891, 6.957198, 1.745817], [8.684, 8.685472, 0.003163], [6.957749, 6.959221, 3.485466], [6.957749, 8.697228, 5.223473], [8.695756, 6.959221, 5.223473], [8.695818, 8.69729, 3.485404], [6.957185, 6.958657, 6.961289], [6.955176, 8.696073, 8.698705], [8.694601, 6.956648, 8.698705], [8.694601, 8.696073, 6.95928], [0.870959, 0.872431, 0.875063]]}}, {"cell": "clean Σ5(210) tilt boundary", "dft_version": "0.2.0", "k_mesh": [5, 4, 2], "energy_eV": -514375.4687607335, "stress_GPa": [[2.1371, 0.0001, -0.1348], [0.0001, 3.2277, -0.0637], [-0.1348, -0.0637, -0.5934]], "total_site_moment_bohr_magnetons": 72.12, "start_made_by": "relaxation in the learned potential PET-OMat", "start_angstrom": {"symbols": ["Ni", "Ni", "Ni", "Ni", "Ni", "Ni", "Ni", "Ni", "Ni", "Ni", "Ni", "Ni", "Ni", "Ni", "Ni", "Ni", "Ni", "Ni", "Ni", "Ni", "Ni", "Ni", "Ni", "Ni", "Ni", "Ni", "Ni", "Ni", "Ni", "Ni", "Ni", "Ni", "Ni", "Ni", "Ni", "Ni", "Ni", "Ni", "Ni", "Ni", "Ni", "Ni", "Ni", "Ni", "Ni", "Ni", "Ni", "Ni", "Ni", "Ni", "Ni", "Ni", "Ni", "Ni", "Ni", "Ni", "Ni", "Ni", "Ni", "Ni", "Ni", "Ni", "Ni", "Ni", "Ni", "Ni", "Ni", "Ni", "Ni", "Ni", "Ni", "Ni", "Ni", "Ni", "Ni", "Ni", "Ni", "Ni", "Ni", "Ni", "Ni", "Ni", "Ni", "Ni", "Ni", "Ni", "Ni", "Ni"], "cell": [[6.9568, 0.0, 0.0], [0.0, 7.777939, -0.0], [-0.028987, 1.490772, 17.769768]], "positions": [[1.725689, 1.976491, 14.00694], [3.465594, 3.524766, 14.529342], [1.725414, 5.067471, 15.390601], [1.724205, 2.766764, 16.230009], [3.46329, 4.294978, 16.908952], [6.940482, 1.99427, 17.748361], [1.750888, 2.046204, 0.839851], [3.490792, 3.594479, 1.362253], [3.485547, 1.214253, 2.464736], [1.741833, 2.018969, 4.109696], [1.741341, 7.460923, 3.548519], [6.948535, 8.245686, 12.904457], [1.735941, 1.999016, 11.820674], [3.474649, 3.552001, 11.259497], [3.475516, 1.204352, 10.425096], [1.737266, 2.798121, 9.601908], [1.737673, 8.230225, 8.861344], [3.477462, 2.002513, 8.084547], [1.73902, 3.568457, 7.284646], [1.739609, 1.229714, 6.507849], [3.479215, 2.772849, 5.767285], [3.480165, 0.477648, 4.944097], [3.464889, 5.86546, 14.00694], [5.204794, 7.413736, 14.529342], [3.464614, 8.956441, 15.390601], [3.463405, 6.655733, 16.230009], [5.20249, 8.183947, 16.908952], [1.722882, 5.88324, 17.748361], [3.490088, 5.935173, 0.839851], [5.229992, 7.483448, 1.362253], [5.224747, 5.103223, 2.464736], [3.481033, 5.907939, 4.109696], [3.480541, 3.571954, 3.548519], [1.730935, 4.356716, 12.904457], [3.475141, 5.887986, 11.820674], [5.213849, 7.44097, 11.259497], [5.214716, 5.093322, 10.425096], [3.476466, 6.68709, 9.601908], [3.476873, 4.341256, 8.861344], [5.216662, 5.891482, 8.084547], [3.47822, 7.457426, 7.284646], [3.478809, 5.118683, 6.507849], [5.218415, 6.661819, 5.767285], [5.219365, 4.366617, 4.944097], [5.204089, 1.976491, 14.00694], [6.943994, 3.524766, 14.529342], [5.203814, 5.067471, 15.390601], [5.202605, 2.766764, 16.230009], [6.94169, 4.294978, 16.908952], [3.462082, 1.99427, 17.748361], [5.229288, 2.046204, 0.839851], [6.969192, 3.594479, 1.362253], [6.963947, 1.214253, 2.464736], [5.220233, 2.018969, 4.109696], [5.219741, 7.460923, 3.548519], [3.470135, 8.245686, 12.904457], [5.214341, 1.999016, 11.820674], [6.953049, 3.552001, 11.259497], [6.953916, 1.204352, 10.425096], [5.215666, 2.798121, 9.601908], [5.216073, 8.230225, 8.861344], [6.955862, 2.002513, 8.084547], [5.21742, 3.568457, 7.284646], [5.218009, 1.229714, 6.507849], [6.957615, 2.772849, 5.767285], [6.958565, 0.477648, 4.944097], [6.943289, 5.86546, 14.00694], [1.726394, 7.413736, 14.529342], [6.943014, 8.956441, 15.390601], [6.941805, 6.655733, 16.230009], [1.72409, 8.183947, 16.908952], [5.201282, 5.88324, 17.748361], [6.968488, 5.935173, 0.839851], [1.751592, 7.483448, 1.362253], [1.746347, 5.103223, 2.464736], [6.959433, 5.907939, 4.109696], [6.958941, 3.571954, 3.548519], [5.209335, 4.356716, 12.904457], [6.953541, 5.887986, 11.820674], [1.735449, 7.44097, 11.259497], [1.736316, 5.093322, 10.425096], [6.954866, 6.68709, 9.601908], [6.955273, 4.341256, 8.861344], [1.738262, 5.891482, 8.084547], [6.95662, 7.457426, 7.284646], [6.957209, 5.118683, 6.507849], [1.740015, 6.661819, 5.767285], [1.740965, 4.366617, 4.944097]]}, "relaxed_by_dft_angstrom": {"symbols": ["Ni", "Ni", "Ni", "Ni", "Ni", "Ni", "Ni", "Ni", "Ni", "Ni", "Ni", "Ni", "Ni", "Ni", "Ni", "Ni", "Ni", "Ni", "Ni", "Ni", "Ni", "Ni", "Ni", "Ni", "Ni", "Ni", "Ni", "Ni", "Ni", "Ni", "Ni", "Ni", "Ni", "Ni", "Ni", "Ni", "Ni", "Ni", "Ni", "Ni", "Ni", "Ni", "Ni", "Ni", "Ni", "Ni", "Ni", "Ni", "Ni", "Ni", "Ni", "Ni", "Ni", "Ni", "Ni", "Ni", "Ni", "Ni", "Ni", "Ni", "Ni", "Ni", "Ni", "Ni", "Ni", "Ni", "Ni", "Ni", "Ni", "Ni", "Ni", "Ni", "Ni", "Ni", "Ni", "Ni", "Ni", "Ni", "Ni", "Ni", "Ni", "Ni", "Ni", "Ni", "Ni", "Ni", "Ni", "Ni"], "cell": [[6.9568, 0.0, 0.0], [0.0, 7.777939, 0.0], [-0.028987, 1.490772, 17.769768]], "positions": [[1.725985, 1.972552, 14.000252], [3.465675, 3.532944, 14.53777], [1.725301, 5.07047, 15.395501], [1.724402, 2.764962, 16.223142], [3.463093, 4.296779, 16.915819], [6.940594, 1.991271, 17.74346], [1.750807, 2.038026, 0.831423], [3.490496, 3.598417, 1.368941], [3.485881, 1.221099, 2.466996], [1.742325, 2.009432, 4.12137], [1.741879, 7.462393, 3.549347], [6.948201, 8.238841, 12.902197], [1.735403, 1.997546, 11.819846], [3.474157, 3.561537, 11.247823], [3.475233, 1.210341, 10.416541], [1.736974, 2.797215, 9.600503], [1.737571, 8.229402, 8.856808], [3.477402, 2.004237, 8.085435], [1.739079, 3.566733, 7.283758], [1.739711, 1.230537, 6.512385], [3.479508, 2.773755, 5.76869], [3.480449, 0.471659, 4.952652], [3.465185, 5.861522, 14.000252], [5.204875, 7.421913, 14.53777], [3.464501, 8.95944, 15.395501], [3.463602, 6.653932, 16.223142], [5.202293, 8.185749, 16.915819], [1.722994, 5.880241, 17.74346], [3.490007, 5.926995, 0.831423], [5.229696, 7.487387, 1.368941], [5.225081, 5.110068, 2.466996], [3.481525, 5.898402, 4.12137], [3.481079, 3.573424, 3.549347], [1.730601, 4.349871, 12.902197], [3.474603, 5.886515, 11.819846], [5.213357, 7.450507, 11.247823], [5.214433, 5.09931, 10.416541], [3.476174, 6.686184, 9.600503], [3.476771, 4.340433, 8.856808], [5.216602, 5.893207, 8.085435], [3.478279, 7.455702, 7.283758], [3.478911, 5.119506, 6.512385], [5.218708, 6.662724, 5.76869], [5.219649, 4.360629, 4.952652], [5.204385, 1.972552, 14.000252], [6.944075, 3.532944, 14.53777], [5.203701, 5.07047, 15.395501], [5.202802, 2.764962, 16.223142], [6.941493, 4.296779, 16.915819], [3.462194, 1.991271, 17.74346], [5.229207, 2.038026, 0.831423], [6.968896, 3.598417, 1.368941], [6.964281, 1.221099, 2.466996], [5.220725, 2.009432, 4.12137], [5.220279, 7.462393, 3.549347], [3.469801, 8.238841, 12.902197], [5.213803, 1.997546, 11.819846], [6.952557, 3.561537, 11.247823], [6.953633, 1.210341, 10.416541], [5.215374, 2.797215, 9.600503], [5.215971, 8.229402, 8.856808], [6.955802, 2.004237, 8.085435], [5.217479, 3.566733, 7.283758], [5.218111, 1.230537, 6.512385], [6.957908, 2.773755, 5.76869], [6.958849, 0.471659, 4.952652], [6.943585, 5.861522, 14.000252], [1.726475, 7.421913, 14.53777], [6.942901, 8.95944, 15.395501], [6.942002, 6.653932, 16.223142], [1.723893, 8.185749, 16.915819], [5.201394, 5.880241, 17.74346], [6.968407, 5.926995, 0.831423], [1.751296, 7.487387, 1.368941], [1.746681, 5.110068, 2.466996], [6.959925, 5.898402, 4.12137], [6.959479, 3.573424, 3.549347], [5.209001, 4.349871, 12.902197], [6.953003, 5.886515, 11.819846], [1.734957, 7.450507, 11.247823], [1.736033, 5.09931, 10.416541], [6.954574, 6.686184, 9.600503], [6.955171, 4.340433, 8.856808], [1.738202, 5.893207, 8.085435], [6.956679, 7.455702, 7.283758], [6.957311, 5.119506, 6.512385], [1.740308, 6.662724, 5.76869], [1.741249, 4.360629, 4.952652]]}}, {"cell": "Σ5(210) tilt boundary with one H", "site": "interstitial, 5 neighbours at 1.68–1.91 Å and the next at 2.72", "energy_from_the_grain_eV": -0.306, "dft_version": "0.2.0", "k_mesh": [5, 4, 2], "energy_eV": -514391.49029585585, "stress_GPa": [[1.8369, -0.0277, -0.1329], [-0.0277, 2.8682, -0.0576], [-0.1329, -0.0576, -0.939]], "total_site_moment_bohr_magnetons": 71.47, "start_made_by": "relaxation in the learned potential PET-OMat", "start_angstrom": {"symbols": ["Ni", "Ni", "Ni", "Ni", "Ni", "Ni", "Ni", "Ni", "Ni", "Ni", "Ni", "Ni", "Ni", "Ni", "Ni", "Ni", "Ni", "Ni", "Ni", "Ni", "Ni", "Ni", "Ni", "Ni", "Ni", "Ni", "Ni", "Ni", "Ni", "Ni", "Ni", "Ni", "Ni", "Ni", "Ni", "Ni", "Ni", "Ni", "Ni", "Ni", "Ni", "Ni", "Ni", "Ni", "Ni", "Ni", "Ni", "Ni", "Ni", "Ni", "Ni", "Ni", "Ni", "Ni", "Ni", "Ni", "Ni", "Ni", "Ni", "Ni", "Ni", "Ni", "Ni", "Ni", "Ni", "Ni", "Ni", "Ni", "Ni", "Ni", "Ni", "Ni", "Ni", "Ni", "Ni", "Ni", "Ni", "Ni", "Ni", "Ni", "Ni", "Ni", "Ni", "Ni", "Ni", "Ni", "Ni", "Ni", "H"], "cell": [[6.9568, 0.0, 0.0], [0.0, 7.777939, 0.0], [-0.028987, 1.490772, 17.769768]], "positions": [[1.722322, 1.975735, 14.00957], [3.456064, 3.532241, 14.553916], [1.719629, 5.065428, 15.412273], [1.718215, 2.76174, 16.235187], [3.456696, 4.294906, 16.928729], [6.933462, 1.991746, 17.754739], [1.744197, 2.03894, 0.84133], [3.483467, 3.600009, 1.376959], [3.478648, 1.21847, 2.474885], [1.734681, 2.004546, 4.125813], [1.734005, 7.45656, 3.555703], [6.972329, 8.281588, 12.908094], [1.731947, 1.996367, 11.821681], [3.464279, 3.556955, 11.243878], [3.471392, 1.205148, 10.417003], [1.730095, 2.788738, 9.600383], [1.730737, 8.223708, 8.855831], [3.470822, 1.997675, 8.086667], [1.731433, 3.561435, 7.286322], [1.732399, 1.224997, 6.514992], [3.471542, 2.768395, 5.772827], [3.472846, 0.466666, 4.957011], [3.444782, 5.853967, 14.00679], [5.191279, 7.422905, 14.541898], [3.460408, 8.958536, 15.406402], [3.460427, 6.652865, 16.230725], [5.196528, 8.184931, 16.925184], [1.717488, 5.880802, 17.752182], [3.48337, 5.927501, 0.840296], [5.222632, 7.487111, 1.376766], [5.217927, 5.106666, 2.474136], [3.474194, 5.893476, 4.126097], [3.473096, 3.56796, 3.555577], [1.724025, 4.336585, 12.908882], [3.451892, 5.874933, 11.824115], [5.199293, 7.446097, 11.25799], [5.201884, 5.08986, 10.416747], [3.472883, 6.680009, 9.604043], [3.469882, 4.333698, 8.854956], [5.209195, 5.887251, 8.087982], [3.471864, 7.449918, 7.286835], [3.471364, 5.114214, 6.514428], [5.211324, 6.657037, 5.772915], [5.212494, 4.355599, 4.956708], [5.191936, 1.980472, 14.006867], [6.937611, 3.526862, 14.551881], [5.191271, 5.065511, 15.40727], [5.195521, 2.762865, 16.234407], [6.933649, 4.296039, 16.924908], [3.456255, 1.990433, 17.753697], [5.222303, 2.038763, 0.842308], [6.962463, 3.599567, 1.375225], [6.957204, 1.217937, 2.474767], [5.213235, 2.004665, 4.126338], [5.212236, 7.457356, 3.555337], [3.43767, 8.244767, 12.908804], [5.200893, 2.001074, 11.823817], [6.946103, 3.551503, 11.246275], [6.945681, 1.210123, 10.41396], [5.207483, 2.790518, 9.601033], [5.209523, 8.223631, 8.858958], [6.947798, 1.998509, 8.085984], [5.210465, 3.561169, 7.285746], [5.210675, 1.225246, 6.514109], [6.95088, 2.768414, 5.772196], [6.951596, 0.466514, 4.956932], [6.946538, 5.846018, 14.016625], [1.725657, 7.424364, 14.565642], [6.935426, 8.963857, 15.41008], [6.9345, 6.653204, 16.235427], [1.717796, 8.185102, 16.928133], [5.1945, 5.880533, 17.752352], [6.961735, 5.927715, 0.841605], [1.744687, 7.489114, 1.376974], [1.739767, 5.107453, 2.474061], [6.9522, 5.893531, 4.12586], [6.951557, 3.567973, 3.554317], [5.191071, 4.319728, 12.909097], [6.957746, 5.866169, 11.814958], [1.733881, 7.449665, 11.231149], [1.730416, 5.089786, 10.410281], [6.94598, 6.680498, 9.600335], [6.946995, 4.334749, 8.858831], [1.731771, 5.88823, 8.087914], [6.948759, 7.45014, 7.286486], [6.950093, 5.114156, 6.5155], [1.732879, 6.657241, 5.773313], [1.733489, 4.355883, 4.956531], [5.992807, 6.914703, 12.907088]]}, "relaxed_by_dft_angstrom": {"symbols": ["Ni", "Ni", "Ni", "Ni", "Ni", "Ni", "Ni", "Ni", "Ni", "Ni", "Ni", "Ni", "Ni", "Ni", "Ni", "Ni", "Ni", "Ni", "Ni", "Ni", "Ni", "Ni", "Ni", "Ni", "Ni", "Ni", "Ni", "Ni", "Ni", "Ni", "Ni", "Ni", "Ni", "Ni", "Ni", "Ni", "Ni", "Ni", "Ni", "Ni", "Ni", "Ni", "Ni", "Ni", "Ni", "Ni", "Ni", "Ni", "Ni", "Ni", "Ni", "Ni", "Ni", "Ni", "Ni", "Ni", "Ni", "Ni", "Ni", "Ni", "Ni", "Ni", "Ni", "Ni", "Ni", "Ni", "Ni", "Ni", "Ni", "Ni", "Ni", "Ni", "Ni", "Ni", "Ni", "Ni", "Ni", "Ni", "Ni", "Ni", "Ni", "Ni", "Ni", "Ni", "Ni", "Ni", "Ni", "Ni", "H"], "cell": [[6.9568, 0.0, 0.0], [0.0, 7.777939, 0.0], [-0.028987, 1.490772, 17.769768]], "positions": [[1.722322, 1.975735, 14.00957], [3.456064, 3.532241, 14.553916], [1.719629, 5.065428, 15.412273], [1.718215, 2.76174, 16.235187], [3.456696, 4.294906, 16.928729], [6.933462, 1.991746, 17.754739], [1.744197, 2.03894, 0.84133], [3.483467, 3.600009, 1.376959], [3.478648, 1.21847, 2.474885], [1.734681, 2.004546, 4.125813], [1.734005, 7.45656, 3.555703], [6.972329, 8.281588, 12.908094], [1.731947, 1.996367, 11.821681], [3.464279, 3.556955, 11.243878], [3.471392, 1.205148, 10.417003], [1.730095, 2.788738, 9.600383], [1.730737, 8.223708, 8.855831], [3.470822, 1.997675, 8.086667], [1.731433, 3.561435, 7.286322], [1.732399, 1.224997, 6.514992], [3.471542, 2.768395, 5.772827], [3.472846, 0.466666, 4.957011], [3.444782, 5.853967, 14.00679], [5.191279, 7.422905, 14.541898], [3.460408, 8.958536, 15.406402], [3.460427, 6.652865, 16.230725], [5.196528, 8.184931, 16.925184], [1.717488, 5.880802, 17.752182], [3.48337, 5.927501, 0.840296], [5.222632, 7.487111, 1.376766], [5.217927, 5.106666, 2.474136], [3.474194, 5.893476, 4.126097], [3.473096, 3.56796, 3.555577], [1.724025, 4.336585, 12.908882], [3.451892, 5.874933, 11.824115], [5.199293, 7.446097, 11.25799], [5.201884, 5.08986, 10.416747], [3.472883, 6.680009, 9.604043], [3.469882, 4.333698, 8.854956], [5.209195, 5.887251, 8.087982], [3.471864, 7.449918, 7.286835], [3.471364, 5.114214, 6.514428], [5.211324, 6.657037, 5.772915], [5.212494, 4.355599, 4.956708], [5.191936, 1.980472, 14.006867], [6.937611, 3.526862, 14.551881], [5.191271, 5.065511, 15.40727], [5.195521, 2.762865, 16.234407], [6.933649, 4.296039, 16.924908], [3.456255, 1.990433, 17.753697], [5.222303, 2.038763, 0.842308], [6.962463, 3.599567, 1.375225], [6.957204, 1.217937, 2.474767], [5.213235, 2.004665, 4.126338], [5.212236, 7.457356, 3.555337], [3.43767, 8.244767, 12.908804], [5.200893, 2.001074, 11.823817], [6.946103, 3.551503, 11.246275], [6.945681, 1.210123, 10.41396], [5.207483, 2.790518, 9.601033], [5.209523, 8.223631, 8.858958], [6.947798, 1.998509, 8.085984], [5.210465, 3.561169, 7.285746], [5.210675, 1.225246, 6.514109], [6.95088, 2.768414, 5.772196], [6.951596, 0.466514, 4.956932], [6.946538, 5.846018, 14.016625], [1.725657, 7.424364, 14.565642], [6.935426, 8.963857, 15.41008], [6.9345, 6.653204, 16.235427], [1.717796, 8.185102, 16.928133], [5.1945, 5.880533, 17.752352], [6.961735, 5.927715, 0.841605], [1.744687, 7.489114, 1.376974], [1.739767, 5.107453, 2.474061], [6.9522, 5.893531, 4.12586], [6.951557, 3.567973, 3.554317], [5.191071, 4.319728, 12.909097], [6.957746, 5.866169, 11.814958], [1.733881, 7.449665, 11.231149], [1.730416, 5.089786, 10.410281], [6.94598, 6.680498, 9.600335], [6.946995, 4.334749, 8.858831], [1.731771, 5.88823, 8.087914], [6.948759, 7.45014, 7.286486], [6.950093, 5.114156, 6.5155], [1.732879, 6.657241, 5.773313], [1.733489, 4.355883, 4.956531], [5.992807, 6.914703, 12.907088]]}}, {"cell": "Σ5(210) tilt boundary with one H", "site": "interstitial, 6 neighbours at 1.79–1.89 Å and the next at 3.14", "energy_from_the_grain_eV": -0.29, "dft_version": "0.2.0", "k_mesh": [5, 4, 2], "energy_eV": -514391.4735640517, "stress_GPa": [[1.8238, 0.0003, -0.1345], [0.0003, 2.9196, -0.0812], [-0.1345, -0.0812, -0.9839]], "total_site_moment_bohr_magnetons": 71.42, "start_made_by": "relaxation in the learned potential PET-OMat", "start_angstrom": {"symbols": ["Ni", "Ni", "Ni", "Ni", "Ni", "Ni", "Ni", "Ni", "Ni", "Ni", "Ni", "Ni", "Ni", "Ni", "Ni", "Ni", "Ni", "Ni", "Ni", "Ni", "Ni", "Ni", "Ni", "Ni", "Ni", "Ni", "Ni", "Ni", "Ni", "Ni", "Ni", "Ni", "Ni", "Ni", "Ni", "Ni", "Ni", "Ni", "Ni", "Ni", "Ni", "Ni", "Ni", "Ni", "Ni", "Ni", "Ni", "Ni", "Ni", "Ni", "Ni", "Ni", "Ni", "Ni", "Ni", "Ni", "Ni", "Ni", "Ni", "Ni", "Ni", "Ni", "Ni", "Ni", "Ni", "Ni", "Ni", "Ni", "Ni", "Ni", "Ni", "Ni", "Ni", "Ni", "Ni", "Ni", "Ni", "Ni", "Ni", "Ni", "Ni", "Ni", "Ni", "Ni", "Ni", "Ni", "Ni", "Ni", "H"], "cell": [[6.9568, 0.0, 0.0], [0.0, 7.777939, 0.0], [-0.028987, 1.490772, 17.769768]], "positions": [[1.725413, 1.973547, 14.000947], [3.465733, 3.533796, 14.539717], [1.725302, 5.072202, 15.399107], [1.724626, 2.765258, 16.220302], [3.462103, 4.30053, 16.91835], [6.933904, 1.988335, 17.730774], [1.750826, 2.050447, 0.810694], [3.49856, 3.610872, 1.373524], [3.526002, 1.242029, 2.472293], [1.742068, 2.025544, 4.151148], [1.741003, 7.456308, 3.565954], [6.948195, 8.242541, 12.905631], [1.735745, 2.003267, 11.823507], [3.474337, 3.567253, 11.254348], [3.475681, 1.216252, 10.423319], [1.737012, 2.804037, 9.607442], [1.737661, 8.23528, 8.867877], [3.47691, 2.011209, 8.094497], [1.738935, 3.574112, 7.292285], [1.739585, 1.235719, 6.526361], [3.478278, 2.782253, 5.778443], [3.48731, 0.474069, 4.975878], [3.464814, 5.861318, 14.004752], [5.20497, 7.421702, 14.537154], [3.464355, 8.958856, 15.392394], [3.463103, 6.65632, 16.224468], [5.202519, 8.188333, 16.914064], [1.723377, 5.886035, 17.749117], [3.493199, 5.931502, 0.829391], [5.22965, 7.491749, 1.371297], [5.225046, 5.126189, 2.473484], [3.483716, 5.907318, 4.134352], [3.489376, 3.591022, 3.558], [1.730685, 4.35342, 12.908049], [3.474703, 5.891748, 11.82638], [5.213577, 7.455734, 11.255735], [5.214816, 5.104734, 10.424606], [3.476531, 6.691809, 9.609885], [3.476699, 4.346803, 8.865617], [5.216648, 5.898815, 8.095876], [3.478111, 7.46131, 7.297679], [3.478111, 5.126853, 6.52301], [5.218478, 6.67037, 5.781451], [5.219417, 4.371126, 4.96683], [5.204273, 1.972477, 14.000674], [6.944134, 3.533952, 14.540384], [5.2037, 5.072872, 15.398756], [5.203124, 2.769232, 16.217434], [6.942934, 4.300513, 16.918603], [3.469333, 1.988448, 17.73059], [5.229267, 2.04445, 0.816903], [6.960876, 3.610921, 1.373571], [6.924019, 1.241894, 2.473103], [5.220307, 2.019498, 4.145396], [5.219789, 7.469935, 3.557866], [3.470004, 8.242647, 12.905891], [5.21376, 2.003856, 11.823272], [6.952946, 3.567062, 11.254667], [6.953975, 1.216291, 10.42346], [5.21546, 2.803954, 9.607175], [5.216109, 8.235477, 8.867999], [6.956307, 2.011161, 8.094501], [5.217467, 3.574163, 7.293058], [5.217915, 1.239092, 6.529078], [6.958705, 2.782222, 5.778373], [6.951334, 0.474125, 4.975988], [6.943386, 5.861404, 14.004711], [1.726595, 7.421853, 14.536355], [6.943047, 8.958624, 15.392539], [6.943156, 6.656251, 16.22454], [1.724165, 8.188009, 16.912803], [5.201766, 5.885855, 17.741807], [6.965493, 5.931602, 0.829568], [1.751512, 7.477595, 1.363725], [1.746611, 5.118787, 2.472869], [6.9569, 5.907115, 4.134505], [6.949843, 3.590658, 3.557885], [5.209111, 4.353544, 12.907908], [6.953115, 5.89179, 11.826361], [1.735298, 7.455711, 11.255135], [1.736394, 5.104933, 10.424705], [6.954332, 6.691866, 9.609858], [6.955423, 4.346789, 8.86575], [1.73824, 5.899, 8.096477], [6.956763, 7.4613, 7.297674], [6.957781, 5.126849, 6.523115], [1.740118, 6.669705, 5.782587], [1.740967, 4.370734, 4.959231], [1.747104, 1.194892, 2.470001]]}, "relaxed_by_dft_angstrom": {"symbols": ["Ni", "Ni", "Ni", "Ni", "Ni", "Ni", "Ni", "Ni", "Ni", "Ni", "Ni", "Ni", "Ni", "Ni", "Ni", "Ni", "Ni", "Ni", "Ni", "Ni", "Ni", "Ni", "Ni", "Ni", "Ni", "Ni", "Ni", "Ni", "Ni", "Ni", "Ni", "Ni", "Ni", "Ni", "Ni", "Ni", "Ni", "Ni", "Ni", "Ni", "Ni", "Ni", "Ni", "Ni", "Ni", "Ni", "Ni", "Ni", "Ni", "Ni", "Ni", "Ni", "Ni", "Ni", "Ni", "Ni", "Ni", "Ni", "Ni", "Ni", "Ni", "Ni", "Ni", "Ni", "Ni", "Ni", "Ni", "Ni", "Ni", "Ni", "Ni", "Ni", "Ni", "Ni", "Ni", "Ni", "Ni", "Ni", "Ni", "Ni", "Ni", "Ni", "Ni", "Ni", "Ni", "Ni", "Ni", "Ni", "H"], "cell": [[6.9568, 0.0, 0.0], [0.0, 7.777939, 0.0], [-0.028987, 1.490772, 17.769768]], "positions": [[1.72614, 1.974899, 14.00215], [3.465646, 3.534404, 14.537056], [1.72535, 5.072225, 15.398073], [1.724444, 2.76545, 16.221771], [3.461977, 4.298713, 16.918101], [6.934724, 1.98847, 17.730133], [1.750863, 2.052706, 0.813258], [3.500074, 3.609669, 1.373197], [3.532037, 1.23621, 2.471375], [1.742199, 2.029135, 4.14867], [1.741476, 7.456009, 3.564601], [6.948535, 8.243199, 12.905377], [1.735389, 2.002013, 11.823996], [3.474435, 3.564438, 11.256408], [3.475221, 1.214337, 10.424179], [1.736999, 2.802978, 9.607799], [1.737539, 8.23506, 8.867914], [3.477142, 2.011166, 8.094966], [1.739076, 3.573986, 7.292974], [1.739658, 1.236025, 6.525825], [3.478269, 2.781651, 5.776868], [3.486364, 0.4756, 4.976823], [3.464829, 5.863273, 14.005068], [5.204983, 7.421724, 14.536037], [3.464503, 8.958731, 15.391484], [3.462693, 6.655432, 16.225116], [5.202419, 8.187512, 16.912669], [1.723003, 5.884882, 17.749062], [3.492363, 5.932152, 0.829843], [5.229629, 7.488752, 1.369618], [5.225048, 5.127933, 2.472423], [3.483518, 5.910434, 4.133586], [3.490873, 3.592936, 3.557595], [1.730641, 4.354428, 12.907185], [3.474775, 5.890399, 11.826368], [5.213387, 7.453323, 11.256672], [5.214446, 5.102893, 10.424773], [3.476255, 6.690867, 9.609814], [3.47643, 4.346353, 8.86678], [5.216559, 5.898493, 8.095553], [3.478098, 7.461429, 7.29804], [3.478074, 5.126385, 6.523465], [5.218588, 6.670283, 5.781399], [5.219611, 4.373942, 4.966897], [5.204423, 1.974287, 14.001878], [6.944283, 3.534333, 14.536996], [5.203768, 5.071827, 15.397919], [5.202901, 2.768667, 16.219349], [6.942694, 4.298682, 16.918134], [3.468264, 1.988558, 17.729966], [5.229238, 2.043829, 0.820508], [6.959273, 3.609693, 1.373149], [6.917899, 1.236122, 2.472657], [5.220699, 2.021505, 4.141749], [5.220312, 7.470885, 3.559644], [3.469575, 8.243149, 12.905338], [5.213895, 2.001996, 11.823891], [6.952359, 3.564484, 11.256319], [6.953663, 1.214327, 10.424132], [5.215376, 2.803105, 9.607542], [5.215936, 8.235161, 8.868073], [6.95602, 2.01118, 8.094965], [5.217433, 3.573648, 7.2924], [5.218016, 1.239102, 6.528184], [6.959091, 2.78172, 5.776927], [6.952688, 0.475673, 4.977036], [6.944102, 5.863246, 14.005099], [1.726551, 7.42177, 14.53615], [6.943096, 8.958762, 15.391463], [6.942996, 6.655444, 16.225166], [1.723986, 8.188475, 16.912845], [5.20142, 5.886978, 17.741174], [6.966266, 5.932273, 0.830078], [1.751644, 7.47502, 1.364011], [1.746648, 5.112501, 2.47275], [6.957623, 5.910343, 4.133819], [6.949742, 3.592956, 3.557534], [5.209044, 4.354628, 12.906855], [6.95287, 5.890415, 11.826398], [1.734973, 7.453305, 11.256452], [1.736041, 5.102634, 10.426242], [6.954479, 6.690839, 9.609828], [6.95549, 4.34635, 8.866756], [1.738176, 5.898365, 8.096167], [6.956717, 7.46143, 7.298067], [6.958039, 5.126387, 6.523513], [1.740229, 6.670984, 5.781395], [1.741228, 4.371523, 4.959447], [1.746498, 1.219579, 2.473914]]}}, {"cell": "Σ5(210) tilt boundary with one H", "site": "interstitial, 5 neighbours at 1.77–1.80 Å and the next at 2.65", "energy_from_the_grain_eV": -0.195, "dft_version": "0.2.0", "k_mesh": [5, 4, 2], "energy_eV": -514391.37824954436, "stress_GPa": [[1.7944, 0.0004, -0.1268], [0.0004, 2.9192, -0.0747], [-0.1268, -0.0747, -1.0188]], "total_site_moment_bohr_magnetons": 71.35, "start_made_by": "relaxation in the learned potential PET-OMat", "start_angstrom": {"symbols": ["Ni", "Ni", "Ni", "Ni", "Ni", "Ni", "Ni", "Ni", "Ni", "Ni", "Ni", "Ni", "Ni", "Ni", "Ni", "Ni", "Ni", "Ni", "Ni", "Ni", "Ni", "Ni", "Ni", "Ni", "Ni", "Ni", "Ni", "Ni", "Ni", "Ni", "Ni", "Ni", "Ni", "Ni", "Ni", "Ni", "Ni", "Ni", "Ni", "Ni", "Ni", "Ni", "Ni", "Ni", "Ni", "Ni", "Ni", "Ni", "Ni", "Ni", "Ni", "Ni", "Ni", "Ni", "Ni", "Ni", "Ni", "Ni", "Ni", "Ni", "Ni", "Ni", "Ni", "Ni", "Ni", "Ni", "Ni", "Ni", "Ni", "Ni", "Ni", "Ni", "Ni", "Ni", "Ni", "Ni", "Ni", "Ni", "Ni", "Ni", "Ni", "Ni", "Ni", "Ni", "Ni", "Ni", "Ni", "Ni", "H"], "cell": [[6.9568, 0.0, 0.0], [0.0, 7.777939, 0.0], [-0.028987, 1.490772, 17.769768]], "positions": [[1.72587, 1.981664, 14.008603], [3.463943, 3.538142, 14.551592], [1.724859, 5.075048, 15.411885], [1.724403, 2.770792, 16.234222], [3.463225, 4.304269, 16.925858], [6.940385, 1.999708, 17.752407], [1.750793, 2.046963, 0.840919], [3.490749, 3.606905, 1.376143], [3.486075, 1.224864, 2.473534], [1.742268, 2.010965, 4.124462], [1.741029, 7.463458, 3.553827], [6.954937, 8.25271, 12.916071], [1.735744, 1.994438, 11.825833], [3.462328, 3.552376, 11.245674], [3.477615, 1.211185, 10.418173], [1.737156, 2.793356, 9.601328], [1.737981, 8.23122, 8.854892], [3.478269, 2.002953, 8.086902], [1.739271, 3.565686, 7.2858], [1.739774, 1.231342, 6.512929], [3.479501, 2.774047, 5.772015], [3.480208, 0.47286, 4.95503], [3.4552, 5.8696, 14.019828], [5.204534, 7.429888, 14.560981], [3.463767, 8.966746, 15.40711], [3.463266, 6.662533, 16.23813], [5.202434, 8.19437, 16.928326], [1.723078, 5.888792, 17.755218], [3.48954, 5.936232, 0.844266], [5.229637, 7.497226, 1.376104], [5.225011, 5.114017, 2.474774], [3.481216, 5.899897, 4.124621], [3.480452, 3.574349, 3.554764], [1.73118, 4.352306, 12.910665], [3.445234, 5.889218, 11.828695], [5.213641, 7.471174, 11.244537], [5.215472, 5.089394, 10.400968], [3.469569, 6.687993, 9.595206], [3.477335, 4.338505, 8.854213], [5.21679, 5.894165, 8.085301], [3.47848, 7.456252, 7.283294], [3.479013, 5.119847, 6.513192], [5.218621, 6.662987, 5.771152], [5.21959, 4.361539, 4.955877], [5.203313, 1.975415, 14.009544], [6.945407, 3.537455, 14.551346], [5.203149, 5.078928, 15.408708], [5.202705, 2.772209, 16.232157], [6.941007, 4.304247, 16.925654], [3.462485, 1.999515, 17.752694], [5.228897, 2.046555, 0.840061], [6.968059, 3.606691, 1.375983], [6.963756, 1.225772, 2.47356], [5.22041, 2.010903, 4.124982], [5.219973, 7.463225, 3.554439], [3.463193, 8.251602, 12.916489], [5.214329, 2.007957, 11.826503], [6.965301, 3.552779, 11.246226], [6.952484, 1.21115, 10.418158], [5.215852, 2.793665, 9.602126], [5.216326, 8.227883, 8.85412], [6.955427, 2.002795, 8.086727], [5.217603, 3.566437, 7.285417], [5.218122, 1.231104, 6.512517], [6.957824, 2.774164, 5.771962], [6.958934, 0.473027, 4.955291], [6.951636, 5.868923, 14.019666], [1.725942, 7.432012, 14.553622], [6.943002, 8.966811, 15.406519], [6.942343, 6.662374, 16.237969], [1.723654, 8.193726, 16.927536], [5.201395, 5.889237, 17.754282], [6.968537, 5.935918, 0.844046], [1.750752, 7.497646, 1.375678], [1.746379, 5.113299, 2.474634], [6.959785, 5.899659, 4.124984], [6.959043, 3.57415, 3.554652], [5.208865, 4.329138, 12.927865], [6.983601, 5.890506, 11.828712], [1.736021, 7.457962, 11.242603], [1.736488, 5.095425, 10.405745], [6.961895, 6.688125, 9.594981], [6.955278, 4.33847, 8.853946], [1.738594, 5.892325, 8.08297], [6.956807, 7.456094, 7.283256], [6.957296, 5.119769, 6.513336], [1.740273, 6.663231, 5.770366], [1.74117, 4.361307, 4.956321], [5.215175, 5.847216, 12.01935]]}, "relaxed_by_dft_angstrom": {"symbols": ["Ni", "Ni", "Ni", "Ni", "Ni", "Ni", "Ni", "Ni", "Ni", "Ni", "Ni", "Ni", "Ni", "Ni", "Ni", "Ni", "Ni", "Ni", "Ni", "Ni", "Ni", "Ni", "Ni", "Ni", "Ni", "Ni", "Ni", "Ni", "Ni", "Ni", "Ni", "Ni", "Ni", "Ni", "Ni", "Ni", "Ni", "Ni", "Ni", "Ni", "Ni", "Ni", "Ni", "Ni", "Ni", "Ni", "Ni", "Ni", "Ni", "Ni", "Ni", "Ni", "Ni", "Ni", "Ni", "Ni", "Ni", "Ni", "Ni", "Ni", "Ni", "Ni", "Ni", "Ni", "Ni", "Ni", "Ni", "Ni", "Ni", "Ni", "Ni", "Ni", "Ni", "Ni", "Ni", "Ni", "Ni", "Ni", "Ni", "Ni", "Ni", "Ni", "Ni", "Ni", "Ni", "Ni", "Ni", "Ni", "H"], "cell": [[6.9568, 0.0, 0.0], [0.0, 7.777939, 0.0], [-0.028987, 1.490772, 17.769768]], "positions": [[1.72587, 1.981664, 14.008603], [3.463943, 3.538142, 14.551592], [1.724859, 5.075048, 15.411885], [1.724403, 2.770792, 16.234222], [3.463225, 4.304269, 16.925858], [6.940385, 1.999708, 17.752407], [1.750793, 2.046963, 0.840919], [3.490749, 3.606905, 1.376143], [3.486075, 1.224864, 2.473534], [1.742268, 2.010965, 4.124462], [1.741029, 7.463458, 3.553827], [6.954937, 8.25271, 12.916071], [1.735744, 1.994438, 11.825833], [3.462328, 3.552376, 11.245674], [3.477615, 1.211185, 10.418173], [1.737156, 2.793356, 9.601328], [1.737981, 8.23122, 8.854892], [3.478269, 2.002953, 8.086902], [1.739271, 3.565686, 7.2858], [1.739774, 1.231342, 6.512929], [3.479501, 2.774047, 5.772015], [3.480208, 0.47286, 4.95503], [3.4552, 5.8696, 14.019828], [5.204534, 7.429888, 14.560981], [3.463767, 8.966746, 15.40711], [3.463266, 6.662533, 16.23813], [5.202434, 8.19437, 16.928326], [1.723078, 5.888792, 17.755218], [3.48954, 5.936232, 0.844266], [5.229637, 7.497226, 1.376104], [5.225011, 5.114017, 2.474774], [3.481216, 5.899897, 4.124621], [3.480452, 3.574349, 3.554764], [1.73118, 4.352306, 12.910665], [3.445234, 5.889218, 11.828695], [5.213641, 7.471174, 11.244537], [5.215472, 5.089394, 10.400968], [3.469569, 6.687993, 9.595206], [3.477335, 4.338505, 8.854213], [5.21679, 5.894165, 8.085301], [3.47848, 7.456252, 7.283294], [3.479013, 5.119847, 6.513192], [5.218621, 6.662987, 5.771152], [5.21959, 4.361539, 4.955877], [5.203313, 1.975415, 14.009544], [6.945407, 3.537455, 14.551346], [5.203149, 5.078928, 15.408708], [5.202705, 2.772209, 16.232157], [6.941007, 4.304247, 16.925654], [3.462485, 1.999515, 17.752694], [5.228897, 2.046555, 0.840061], [6.968059, 3.606691, 1.375983], [6.963756, 1.225772, 2.47356], [5.22041, 2.010903, 4.124982], [5.219973, 7.463225, 3.554439], [3.463193, 8.251602, 12.916489], [5.214329, 2.007957, 11.826503], [6.965301, 3.552779, 11.246226], [6.952484, 1.21115, 10.418158], [5.215852, 2.793665, 9.602126], [5.216326, 8.227883, 8.85412], [6.955427, 2.002795, 8.086727], [5.217603, 3.566437, 7.285417], [5.218122, 1.231104, 6.512517], [6.957824, 2.774164, 5.771962], [6.958934, 0.473027, 4.955291], [6.951636, 5.868923, 14.019666], [1.725942, 7.432012, 14.553622], [6.943002, 8.966811, 15.406519], [6.942343, 6.662374, 16.237969], [1.723654, 8.193726, 16.927536], [5.201395, 5.889237, 17.754282], [6.968537, 5.935918, 0.844046], [1.750752, 7.497646, 1.375678], [1.746379, 5.113299, 2.474634], [6.959785, 5.899659, 4.124984], [6.959043, 3.57415, 3.554652], [5.208865, 4.329138, 12.927865], [6.983601, 5.890506, 11.828712], [1.736021, 7.457962, 11.242603], [1.736488, 5.095425, 10.405745], [6.961895, 6.688125, 9.594981], [6.955278, 4.33847, 8.853946], [1.738594, 5.892325, 8.08297], [6.956807, 7.456094, 7.283256], [6.957296, 5.119769, 6.513336], [1.740273, 6.663231, 5.770366], [1.74117, 4.361307, 4.956321], [5.215175, 5.847216, 12.01935]]}}, {"cell": "Σ5(210) tilt boundary with one H", "site": "in place of one Ni, 1.1 Å from site 1, with like sites only 2.18 Å apart, 4 neighbours at 1.72–1.83 Å and the next at 2.48", "energy_from_the_grain_eV": 0.227, "dft_version": "0.2.0", "k_mesh": [5, 4, 2], "energy_eV": -508545.5885143891, "stress_GPa": [[3.1123, -0.0118, -0.1829], [-0.0118, 4.2281, 0.4457], [-0.1829, 0.4457, 2.2177]], "total_site_moment_bohr_magnetons": 70.89, "start_made_by": "relaxation in the learned potential PET-OMat", "start_angstrom": {"symbols": ["Ni", "Ni", "Ni", "Ni", "Ni", "Ni", "Ni", "Ni", "Ni", "Ni", "Ni", "Ni", "Ni", "Ni", "Ni", "Ni", "Ni", "Ni", "Ni", "Ni", "Ni", "Ni", "Ni", "Ni", "Ni", "Ni", "Ni", "Ni", "Ni", "Ni", "Ni", "Ni", "Ni", "Ni", "Ni", "Ni", "Ni", "Ni", "Ni", "Ni", "Ni", "Ni", "Ni", "Ni", "Ni", "Ni", "Ni", "Ni", "Ni", "Ni", "Ni", "H", "Ni", "Ni", "Ni", "Ni", "Ni", "Ni", "Ni", "Ni", "Ni", "Ni", "Ni", "Ni", "Ni", "Ni", "Ni", "Ni", "Ni", "Ni", "Ni", "Ni", "Ni", "Ni", "Ni", "Ni", "Ni", "Ni", "Ni", "Ni", "Ni", "Ni", "Ni", "Ni", "Ni", "Ni", "Ni", "Ni"], "cell": [[6.9568, 0.0, 0.0], [0.0, 7.777939, 0.0], [-0.028987, 1.490772, 17.769768]], "positions": [[1.711948, 2.071041, 14.029636], [3.453101, 3.619896, 14.591652], [1.698864, 5.162905, 15.449968], [1.695494, 2.875055, 16.300024], [3.454631, 4.395697, 16.938417], [6.928625, 2.077398, 17.78981], [1.541786, 2.239965, 1.120965], [3.500787, 3.655679, 1.334762], [3.475513, 1.221443, 2.468879], [1.69946, 1.930831, 4.055371], [1.770084, 7.350588, 3.536518], [6.938015, 8.265647, 12.921695], [1.722496, 1.974567, 11.831509], [3.463853, 3.53723, 11.256566], [3.464847, 1.181901, 10.411084], [1.726174, 2.754937, 9.587392], [1.727918, 8.182834, 8.83872], [3.467445, 1.951318, 8.055291], [1.718964, 3.502198, 7.236604], [1.721351, 1.166676, 6.473667], [3.470055, 2.706067, 5.72691], [3.469802, 0.40904, 4.939577], [3.451338, 5.934695, 14.024619], [5.185322, 7.508183, 14.580377], [3.452148, 9.062259, 15.44015], [3.452911, 6.73534, 16.262541], [5.19249, 8.273813, 16.947987], [1.650954, 5.956112, 17.813588], [3.481345, 6.007856, 0.828601], [5.180752, 7.592948, 1.358606], [5.139872, 5.107671, 2.448437], [3.470804, 5.795442, 4.156993], [3.474731, 3.480874, 3.520034], [1.714712, 4.374592, 12.924675], [3.464186, 5.863722, 11.832043], [5.204347, 7.429169, 11.252099], [5.201893, 5.065137, 10.415227], [3.465809, 6.644149, 9.59725], [3.466611, 4.285885, 8.838329], [5.203646, 5.830012, 8.071566], [3.468307, 7.388998, 7.264186], [3.469017, 5.030859, 6.479581], [5.213082, 6.571167, 5.752965], [5.273505, 4.262194, 4.848871], [5.193323, 2.069838, 14.028264], [6.932573, 3.628429, 14.613946], [5.205701, 5.161728, 15.444423], [5.20541, 2.870992, 16.295821], [6.919366, 4.404729, 17.04139], [3.447096, 2.158324, 17.78984], [5.396047, 2.222291, 1.093402], [7.941758, 3.842699, 1.598325], [6.946093, 0.967872, 2.541849], [5.246573, 1.935645, 4.046829], [5.168034, 7.351851, 3.53695], [3.459024, 8.267337, 12.918996], [5.205404, 1.974765, 11.830487], [6.942444, 3.538154, 11.247949], [6.943579, 1.183656, 10.401905], [5.205557, 2.755017, 9.586895], [5.205128, 8.182838, 8.838781], [6.945442, 1.957187, 8.037233], [5.217428, 3.502653, 7.235119], [5.215977, 1.167005, 6.472176], [6.947875, 2.714304, 5.64016], [6.947898, 0.359002, 4.942401], [6.933134, 5.953087, 14.020446], [1.72376, 7.509056, 14.583571], [6.931353, 9.049744, 15.428014], [6.928152, 6.747533, 16.270891], [1.710563, 8.272622, 16.950182], [5.250752, 5.958958, 17.813221], [6.945198, 5.99832, 0.965185], [1.771561, 7.595319, 1.359336], [1.8083, 5.107273, 2.451087], [6.946309, 5.793948, 4.019692], [6.945604, 3.449017, 3.03207], [5.203314, 4.374689, 12.924241], [6.942154, 5.860161, 11.828781], [1.723666, 7.42893, 11.252335], [1.728143, 5.065236, 10.415385], [6.944251, 6.642326, 9.597652], [6.944915, 4.290269, 8.838149], [1.730533, 5.830079, 8.071313], [6.946304, 7.386524, 7.272707], [6.94671, 5.044579, 6.471452], [1.725403, 6.570892, 5.752138], [1.671196, 4.261417, 4.856985]]}, "relaxed_by_dft_angstrom": {"symbols": ["Ni", "Ni", "Ni", "Ni", "Ni", "Ni", "Ni", "Ni", "Ni", "Ni", "Ni", "Ni", "Ni", "Ni", "Ni", "Ni", "Ni", "Ni", "Ni", "Ni", "Ni", "Ni", "Ni", "Ni", "Ni", "Ni", "Ni", "Ni", "Ni", "Ni", "Ni", "Ni", "Ni", "Ni", "Ni", "Ni", "Ni", "Ni", "Ni", "Ni", "Ni", "Ni", "Ni", "Ni", "Ni", "Ni", "Ni", "Ni", "Ni", "Ni", "Ni", "H", "Ni", "Ni", "Ni", "Ni", "Ni", "Ni", "Ni", "Ni", "Ni", "Ni", "Ni", "Ni", "Ni", "Ni", "Ni", "Ni", "Ni", "Ni", "Ni", "Ni", "Ni", "Ni", "Ni", "Ni", "Ni", "Ni", "Ni", "Ni", "Ni", "Ni", "Ni", "Ni", "Ni", "Ni", "Ni", "Ni"], "cell": [[6.9568, 0.0, 0.0], [0.0, 7.777939, 0.0], [-0.028987, 1.490772, 17.769768]], "positions": [[1.714229, 2.060333, 14.029619], [3.450967, 3.609601, 14.597972], [1.700973, 5.154436, 15.452528], [1.696965, 2.865431, 16.294633], [3.451761, 4.385753, 16.952851], [6.924846, 2.088506, 17.787464], [1.603562, 2.206904, 1.067852], [3.504521, 3.688615, 1.345343], [3.476001, 1.193894, 2.477779], [1.716085, 1.942243, 4.065449], [1.753356, 7.367181, 3.544181], [6.935879, 8.263251, 12.922201], [1.721485, 1.977374, 11.831054], [3.463285, 3.53898, 11.255735], [3.464294, 1.182045, 10.413429], [1.725959, 2.756426, 9.587523], [1.7278, 8.186106, 8.840821], [3.467892, 1.955256, 8.058876], [1.723451, 3.508015, 7.239922], [1.724044, 1.171932, 6.475728], [3.471404, 2.709414, 5.731847], [3.472388, 0.409155, 4.937117], [3.449199, 5.928927, 14.023683], [5.181924, 7.494915, 14.580631], [3.449879, 9.052401, 15.441086], [3.445645, 6.731339, 16.263894], [5.19479, 8.27024, 16.944629], [1.650742, 5.947238, 17.823147], [3.48181, 6.00712, 0.829068], [5.191401, 7.566402, 1.365142], [5.160697, 5.127951, 2.448484], [3.470252, 5.817018, 4.134267], [3.480872, 3.490117, 3.520176], [1.713602, 4.370755, 12.926336], [3.46355, 5.863153, 11.830799], [5.203131, 7.43107, 11.254206], [5.202184, 5.066574, 10.415643], [3.465821, 6.6452, 9.595985], [3.466399, 4.290044, 8.838748], [5.203315, 5.835035, 8.069995], [3.468947, 7.396301, 7.26579], [3.469868, 5.041453, 6.474135], [5.213916, 6.581385, 5.754216], [5.262875, 4.275781, 4.85319], [5.18689, 2.058566, 14.027378], [6.9307, 3.617223, 14.610281], [5.198178, 5.152925, 15.445214], [5.199812, 2.861576, 16.289403], [6.915399, 4.389677, 17.034788], [3.443234, 2.12776, 17.799256], [5.322306, 2.186733, 1.032779], [7.99557, 3.803127, 1.620965], [6.945808, 1.004269, 2.532381], [5.234664, 1.94946, 4.052571], [5.189825, 7.369336, 3.54597], [3.458012, 8.262795, 12.918904], [5.205979, 1.977453, 11.829162], [6.941733, 3.540706, 11.247571], [6.943409, 1.184321, 10.402355], [5.205982, 2.75688, 9.586812], [5.205775, 8.185923, 8.840572], [6.945928, 1.962895, 8.036632], [5.214461, 3.50852, 7.238578], [5.215898, 1.173066, 6.474385], [6.949713, 2.725073, 5.642468], [6.948987, 0.387325, 4.941818], [6.930668, 5.940476, 14.024511], [1.721351, 7.496274, 14.580466], [6.929175, 9.041426, 15.420546], [6.926132, 6.735711, 16.270967], [1.703273, 8.267358, 16.946109], [5.240705, 5.955313, 17.809259], [6.941129, 6.005843, 0.916162], [1.757967, 7.569458, 1.365051], [1.782331, 5.119769, 2.445888], [6.949214, 5.80619, 4.046597], [6.954191, 3.46618, 3.081953], [5.200822, 4.370145, 12.925341], [6.941758, 5.863083, 11.831147], [1.723182, 7.430909, 11.25489], [1.726801, 5.066438, 10.415907], [6.944169, 6.643094, 9.597355], [6.945222, 4.295226, 8.836545], [1.7313, 5.835594, 8.070481], [6.946955, 7.392941, 7.273372], [6.947954, 5.046851, 6.470703], [1.725676, 6.581462, 5.754115], [1.687797, 4.27367, 4.860933]]}}, {"cell": "clean Σ9(221) tilt boundary", "dft_version": "0.2.0", "k_mesh": [5, 5, 2], "energy_eV": -561138.5082560682, "stress_GPa": [[1.4584, -0.0, 0.0], [-0.0, -0.1694, -0.0], [0.0, -0.0, -0.5328]], "total_site_moment_bohr_magnetons": 76.3, "start_made_by": "relaxation in the learned potential PET-OMat", "start_angstrom": {"symbols": ["Ni", "Ni", "Ni", "Ni", "Ni", "Ni", "Ni", "Ni", "Ni", "Ni", "Ni", "Ni", "Ni", "Ni", "Ni", "Ni", "Ni", "Ni", "Ni", "Ni", "Ni", "Ni", "Ni", "Ni", "Ni", "Ni", "Ni", "Ni", "Ni", "Ni", "Ni", "Ni", "Ni", "Ni", "Ni", "Ni", "Ni", "Ni", "Ni", "Ni", "Ni", "Ni", "Ni", "Ni", "Ni", "Ni", "Ni", "Ni", "Ni", "Ni", "Ni", "Ni", "Ni", "Ni", "Ni", "Ni", "Ni", "Ni", "Ni", "Ni", "Ni", "Ni", "Ni", "Ni", "Ni", "Ni", "Ni", "Ni", "Ni", "Ni", "Ni", "Ni", "Ni", "Ni", "Ni", "Ni", "Ni", "Ni", "Ni", "Ni", "Ni", "Ni", "Ni", "Ni", "Ni", "Ni", "Ni", "Ni", "Ni", "Ni", "Ni", "Ni", "Ni", "Ni", "Ni", "Ni"], "cell": [[7.378801, -0.0, -0.0], [0.0, 7.378801, -0.0], [0.0, 0.0, 19.057389]], "positions": [[3.07473, 4.954453, 14.376013], [4.304531, 1.265053, 15.427289], [3.07473, 3.251976, 15.909833], [4.304531, 5.379614, 16.408877], [3.07473, 7.372618, 17.054974], [4.304531, 2.057032, 17.678856], [3.07473, 4.133414, 18.191449], [4.304531, 6.157367, 18.790021], [0.61513, 0.814702, 0.331964], [1.84493, 2.904012, 0.885254], [0.61513, 4.940148, 1.484586], [1.84493, 6.964101, 2.083158], [0.61513, 1.661682, 2.595752], [1.84493, 3.724896, 3.219634], [0.61513, 5.717901, 3.86573], [1.84493, 0.466738, 4.364774], [1.84493, 6.941376, 13.893469], [3.07473, 1.690213, 13.394425], [1.84493, 3.683218, 12.748328], [3.07473, 5.746432, 12.124446], [1.84493, 0.444014, 11.611853], [3.07473, 2.467966, 11.013281], [1.84493, 4.504102, 10.413949], [3.07473, 6.593412, 9.860659], [1.84493, 1.250748, 9.261327], [3.07473, 3.2747, 8.662755], [1.84493, 5.351082, 8.150161], [3.07473, 0.035496, 7.526279], [1.84493, 2.0285, 6.880183], [3.07473, 4.156139, 6.381139], [1.84493, 6.143061, 5.898594], [3.07473, 2.453661, 4.847318], [5.534331, 4.954453, 14.376013], [6.764131, 1.265053, 15.427289], [5.534331, 3.251976, 15.909833], [6.764131, 5.379614, 16.408877], [5.534331, 7.372618, 17.054974], [6.764131, 2.057032, 17.678856], [5.534331, 4.133414, 18.191449], [6.764131, 6.157367, 18.790021], [3.07473, 0.814702, 0.331964], [4.304531, 2.904012, 0.885254], [3.07473, 4.940148, 1.484586], [4.304531, 6.964101, 2.083158], [3.07473, 1.661682, 2.595752], [4.304531, 3.724896, 3.219634], [3.07473, 5.717901, 3.86573], [4.304531, 0.466738, 4.364774], [4.304531, 6.941376, 13.893469], [5.534331, 1.690213, 13.394425], [4.304531, 3.683218, 12.748328], [5.534331, 5.746432, 12.124446], [4.304531, 0.444014, 11.611853], [5.534331, 2.467966, 11.013281], [4.304531, 4.504102, 10.413949], [5.534331, 6.593412, 9.860659], [4.304531, 1.250748, 9.261327], [5.534331, 3.2747, 8.662755], [4.304531, 5.351082, 8.150161], [5.534331, 0.035496, 7.526279], [4.304531, 2.0285, 6.880183], [5.534331, 4.156139, 6.381139], [4.304531, 6.143061, 5.898594], [5.534331, 2.453661, 4.847318], [0.61513, 4.954453, 14.376013], [1.84493, 1.265053, 15.427289], [0.61513, 3.251976, 15.909833], [1.84493, 5.379614, 16.408877], [0.61513, 7.372618, 17.054974], [1.84493, 2.057032, 17.678856], [0.61513, 4.133414, 18.191449], [1.84493, 6.157367, 18.790021], [5.534331, 0.814702, 0.331964], [6.764131, 2.904012, 0.885254], [5.534331, 4.940148, 1.484586], [6.764131, 6.964101, 2.083158], [5.534331, 1.661682, 2.595752], [6.764131, 3.724896, 3.219634], [5.534331, 5.717901, 3.86573], [6.764131, 0.466738, 4.364774], [6.764131, 6.941376, 13.893469], [0.61513, 1.690213, 13.394425], [6.764131, 3.683218, 12.748328], [0.61513, 5.746432, 12.124446], [6.764131, 0.444014, 11.611853], [0.61513, 2.467966, 11.013281], [6.764131, 4.504102, 10.413949], [0.61513, 6.593412, 9.860659], [6.764131, 1.250748, 9.261327], [0.61513, 3.2747, 8.662755], [6.764131, 5.351082, 8.150161], [0.61513, 0.035496, 7.526279], [6.764131, 2.0285, 6.880183], [0.61513, 4.156139, 6.381139], [6.764131, 6.143061, 5.898594], [0.61513, 2.453661, 4.847318]]}, "relaxed_by_dft_angstrom": {"symbols": ["Ni", "Ni", "Ni", "Ni", "Ni", "Ni", "Ni", "Ni", "Ni", "Ni", "Ni", "Ni", "Ni", "Ni", "Ni", "Ni", "Ni", "Ni", "Ni", "Ni", "Ni", "Ni", "Ni", "Ni", "Ni", "Ni", "Ni", "Ni", "Ni", "Ni", "Ni", "Ni", "Ni", "Ni", "Ni", "Ni", "Ni", "Ni", "Ni", "Ni", "Ni", "Ni", "Ni", "Ni", "Ni", "Ni", "Ni", "Ni", "Ni", "Ni", "Ni", "Ni", "Ni", "Ni", "Ni", "Ni", "Ni", "Ni", "Ni", "Ni", "Ni", "Ni", "Ni", "Ni", "Ni", "Ni", "Ni", "Ni", "Ni", "Ni", "Ni", "Ni", "Ni", "Ni", "Ni", "Ni", "Ni", "Ni", "Ni", "Ni", "Ni", "Ni", "Ni", "Ni", "Ni", "Ni", "Ni", "Ni", "Ni", "Ni", "Ni", "Ni", "Ni", "Ni", "Ni", "Ni"], "cell": [[7.378801, 0.0, 0.0], [0.0, 7.378801, 0.0], [0.0, 0.0, 19.057389]], "positions": [[3.07473, 4.957067, 14.374823], [4.304531, 1.267666, 15.428479], [3.07473, 3.258985, 15.918489], [4.304531, 5.375549, 16.419784], [3.07473, 7.376169, 17.06123], [4.304531, 2.056796, 17.678115], [3.07473, 4.130511, 18.196071], [4.304531, 6.160526, 18.795124], [0.61513, 0.817953, 0.330651], [1.84493, 2.90076, 0.886568], [0.61513, 4.936989, 1.479484], [1.84493, 6.967003, 2.078536], [0.61513, 1.661918, 2.596492], [1.84493, 3.721346, 3.213377], [0.61513, 5.721965, 3.854824], [1.84493, 0.459728, 4.356119], [1.84493, 6.948386, 13.884813], [3.07473, 1.686149, 13.383518], [1.84493, 3.686769, 12.742072], [3.07473, 5.746197, 12.125187], [1.84493, 0.441111, 11.607231], [3.07473, 2.471125, 11.008178], [1.84493, 4.507354, 10.415262], [3.07473, 6.590161, 9.859345], [1.84493, 1.247589, 9.266429], [3.07473, 3.277603, 8.667377], [1.84493, 5.351318, 8.149421], [3.07473, 0.031945, 7.532536], [1.84493, 2.032565, 6.891089], [3.07473, 4.149129, 6.389794], [1.84493, 6.140448, 5.899784], [3.07473, 2.451047, 4.846129], [5.534331, 4.957067, 14.374823], [6.764131, 1.267666, 15.428479], [5.534331, 3.258985, 15.918489], [6.764131, 5.375549, 16.419784], [5.534331, 7.376169, 17.06123], [6.764131, 2.056796, 17.678115], [5.534331, 4.130511, 18.196071], [6.764131, 6.160526, 18.795124], [3.07473, 0.817953, 0.330651], [4.304531, 2.90076, 0.886568], [3.07473, 4.936989, 1.479484], [4.304531, 6.967003, 2.078536], [3.07473, 1.661918, 2.596492], [4.304531, 3.721346, 3.213377], [3.07473, 5.721965, 3.854824], [4.304531, 0.459728, 4.356119], [4.304531, 6.948386, 13.884813], [5.534331, 1.686149, 13.383518], [4.304531, 3.686769, 12.742072], [5.534331, 5.746197, 12.125187], [4.304531, 0.441111, 11.607231], [5.534331, 2.471125, 11.008178], [4.304531, 4.507354, 10.415262], [5.534331, 6.590161, 9.859345], [4.304531, 1.247589, 9.266429], [5.534331, 3.277603, 8.667377], [4.304531, 5.351318, 8.149421], [5.534331, 0.031945, 7.532536], [4.304531, 2.032565, 6.891089], [5.534331, 4.149129, 6.389794], [4.304531, 6.140448, 5.899784], [5.534331, 2.451047, 4.846129], [0.61513, 4.957067, 14.374823], [1.84493, 1.267666, 15.428479], [0.61513, 3.258985, 15.918489], [1.84493, 5.375549, 16.419784], [0.61513, 7.376169, 17.06123], [1.84493, 2.056796, 17.678115], [0.61513, 4.130511, 18.196071], [1.84493, 6.160526, 18.795124], [5.534331, 0.817953, 0.330651], [6.764131, 2.90076, 0.886568], [5.534331, 4.936989, 1.479484], [6.764131, 6.967003, 2.078536], [5.534331, 1.661918, 2.596492], [6.764131, 3.721346, 3.213377], [5.534331, 5.721965, 3.854824], [6.764131, 0.459728, 4.356119], [6.764131, 6.948386, 13.884813], [0.61513, 1.686149, 13.383518], [6.764131, 3.686769, 12.742072], [0.61513, 5.746197, 12.125187], [6.764131, 0.441111, 11.607231], [0.61513, 2.471125, 11.008178], [6.764131, 4.507354, 10.415262], [0.61513, 6.590161, 9.859345], [6.764131, 1.247589, 9.266429], [0.61513, 3.277603, 8.667377], [6.764131, 5.351318, 8.149421], [0.61513, 0.031945, 7.532536], [6.764131, 2.032565, 6.891089], [0.61513, 4.149129, 6.389794], [6.764131, 6.140448, 5.899784], [0.61513, 2.451047, 4.846129]]}}, {"cell": "Σ9(221) tilt boundary with one H", "site": "interstitial, with like sites only 2.46 Å apart, 5 neighbours at 1.72–1.96 Å and the next at 2.82", "energy_from_the_grain_eV": -0.289, "dft_version": "0.2.0", "k_mesh": [5, 5, 2], "energy_eV": -561154.5118255385, "stress_GPa": [[1.1332, -0.0, -0.0], [-0.0, -0.5308, -0.0528], [-0.0, -0.0528, -0.9248]], "total_site_moment_bohr_magnetons": 75.78, "start_made_by": "relaxation in the learned potential PET-OMat", "start_angstrom": {"symbols": ["Ni", "Ni", "Ni", "Ni", "Ni", "Ni", "Ni", "Ni", "Ni", "Ni", "Ni", "Ni", "Ni", "Ni", "Ni", "Ni", "Ni", "Ni", "Ni", "Ni", "Ni", "Ni", "Ni", "Ni", "Ni", "Ni", "Ni", "Ni", "Ni", "Ni", "Ni", "Ni", "Ni", "Ni", "Ni", "Ni", "Ni", "Ni", "Ni", "Ni", "Ni", "Ni", "Ni", "Ni", "Ni", "Ni", "Ni", "Ni", "Ni", "Ni", "Ni", "Ni", "Ni", "Ni", "Ni", "Ni", "Ni", "Ni", "Ni", "Ni", "Ni", "Ni", "Ni", "Ni", "Ni", "Ni", "Ni", "Ni", "Ni", "Ni", "Ni", "Ni", "Ni", "Ni", "Ni", "Ni", "Ni", "Ni", "Ni", "Ni", "Ni", "Ni", "Ni", "Ni", "Ni", "Ni", "Ni", "Ni", "Ni", "Ni", "Ni", "Ni", "Ni", "Ni", "Ni", "Ni", "H"], "cell": [[7.378801, 0.0, 0.0], [0.0, 7.378801, 0.0], [0.0, 0.0, 19.057389]], "positions": [[3.078392, 4.966084, 14.382545], [4.308447, 1.271912, 15.434156], [3.078392, 3.262704, 15.919017], [4.308492, 5.377095, 16.425684], [3.078392, 7.377058, 17.062099], [4.308341, 2.059096, 17.678542], [3.078392, 4.130524, 18.196957], [4.309466, 6.161079, 18.795613], [0.618133, 0.820974, 0.331152], [1.849175, 2.899697, 0.886381], [0.618188, 4.935735, 1.483981], [1.845966, 6.965776, 2.072548], [0.61796, 1.663714, 2.599448], [1.836009, 3.71568, 3.211327], [0.611029, 5.729747, 3.858472], [1.844395, 0.456756, 4.345077], [1.848561, 6.955287, 13.892176], [3.078392, 1.694257, 13.392403], [1.848578, 3.695185, 12.752355], [3.078392, 5.754613, 12.134394], [1.848543, 0.449423, 11.617254], [3.078392, 2.480141, 11.020512], [1.848598, 4.516547, 10.42678], [3.078392, 6.598284, 9.869937], [1.848751, 1.256703, 9.280626], [3.078392, 3.287763, 8.682521], [1.848866, 5.360273, 8.159748], [3.078392, 0.041386, 7.545826], [1.846452, 2.043244, 6.913245], [3.078392, 4.16002, 6.40631], [1.840537, 6.162747, 5.913752], [3.078392, 2.418972, 4.865805], [5.538278, 4.965693, 14.383045], [6.767793, 1.272385, 15.434946], [5.538161, 3.262807, 15.92055], [6.767793, 5.377105, 16.427255], [5.538288, 7.377766, 17.06401], [6.767793, 2.060094, 17.681058], [5.53808, 4.131122, 18.200175], [6.767793, 6.161236, 18.79888], [3.078392, 0.817788, 0.327145], [4.30761, 2.899697, 0.886381], [3.078392, 4.937557, 1.470031], [4.310818, 6.965776, 2.072548], [3.078392, 1.651046, 2.588366], [4.320775, 3.71568, 3.211327], [3.078392, 5.750694, 3.853675], [4.312389, 0.456756, 4.345077], [4.308224, 6.955287, 13.892176], [5.538049, 1.694371, 13.392703], [4.308206, 3.695185, 12.752355], [5.538007, 5.754553, 12.134873], [4.308241, 0.449423, 11.617254], [5.53806, 2.480232, 11.020175], [4.308186, 4.516547, 10.42678], [5.537967, 6.598172, 9.87065], [4.308033, 1.256703, 9.280626], [5.537841, 3.288417, 8.681747], [4.307919, 5.360273, 8.159748], [5.539013, 0.041553, 7.547159], [4.310332, 2.043244, 6.913245], [5.541508, 4.156132, 6.401505], [4.316248, 6.162747, 5.913752], [5.546478, 2.438495, 4.863594], [0.618507, 4.965693, 14.383045], [1.848337, 1.271912, 15.434156], [0.618623, 3.262807, 15.92055], [1.848292, 5.377095, 16.425684], [0.618497, 7.377766, 17.06401], [1.848444, 2.059096, 17.678542], [0.618704, 4.131122, 18.200175], [1.847318, 6.161079, 18.795613], [5.538652, 0.820974, 0.331152], [6.767793, 2.901964, 0.890773], [5.538597, 4.935735, 1.483981], [6.767793, 6.968472, 2.076663], [5.538825, 1.663714, 2.599448], [6.767793, 3.719638, 3.223742], [5.545755, 5.729747, 3.858472], [6.767793, 0.455558, 4.353234], [6.767793, 6.955538, 13.892924], [0.618736, 1.694371, 13.392703], [6.767793, 3.695039, 12.75224], [0.618777, 5.754553, 12.134873], [6.767793, 0.449477, 11.617657], [0.618725, 2.480232, 11.020175], [6.767793, 4.516497, 10.42714], [0.618817, 6.598172, 9.87065], [6.767793, 1.256582, 9.280046], [0.618944, 3.288417, 8.681747], [6.767793, 5.360963, 8.16092], [0.617772, 0.041553, 7.547159], [6.767793, 2.044006, 6.913213], [0.615277, 4.156132, 6.401505], [6.767793, 6.149818, 5.910867], [0.610306, 2.438495, 4.863594], [3.078392, 4.095445, 4.443837]]}, "relaxed_by_dft_angstrom": {"symbols": ["Ni", "Ni", "Ni", "Ni", "Ni", "Ni", "Ni", "Ni", "Ni", "Ni", "Ni", "Ni", "Ni", "Ni", "Ni", "Ni", "Ni", "Ni", "Ni", "Ni", "Ni", "Ni", "Ni", "Ni", "Ni", "Ni", "Ni", "Ni", "Ni", "Ni", "Ni", "Ni", "Ni", "Ni", "Ni", "Ni", "Ni", "Ni", "Ni", "Ni", "Ni", "Ni", "Ni", "Ni", "Ni", "Ni", "Ni", "Ni", "Ni", "Ni", "Ni", "Ni", "Ni", "Ni", "Ni", "Ni", "Ni", "Ni", "Ni", "Ni", "Ni", "Ni", "Ni", "Ni", "Ni", "Ni", "Ni", "Ni", "Ni", "Ni", "Ni", "Ni", "Ni", "Ni", "Ni", "Ni", "Ni", "Ni", "Ni", "Ni", "Ni", "Ni", "Ni", "Ni", "Ni", "Ni", "Ni", "Ni", "Ni", "Ni", "Ni", "Ni", "Ni", "Ni", "Ni", "Ni", "H"], "cell": [[7.378801, 0.0, 0.0], [0.0, 7.378801, 0.0], [0.0, 0.0, 19.057389]], "positions": [[3.078392, 4.965484, 14.382343], [4.30852, 1.271387, 15.434201], [3.078392, 3.261456, 15.919137], [4.308541, 5.375463, 16.425703], [3.078392, 7.375952, 17.062384], [4.308692, 2.058052, 17.678936], [3.078392, 4.130332, 18.197421], [4.309506, 6.16073, 18.795698], [0.618299, 0.819569, 0.330509], [1.849348, 2.899283, 0.885128], [0.619418, 4.935661, 1.483492], [1.845827, 6.96543, 2.074286], [0.618922, 1.663323, 2.598303], [1.833942, 3.715695, 3.210308], [0.609303, 5.730101, 3.859189], [1.844973, 0.457501, 4.346577], [1.848618, 6.95444, 13.893075], [3.078392, 1.694046, 13.3929], [1.848664, 3.695149, 12.752708], [3.078392, 5.754643, 12.134311], [1.848462, 0.449508, 11.618443], [3.078392, 2.479799, 11.020586], [1.848571, 4.516218, 10.426694], [3.078392, 6.598835, 9.870155], [1.848228, 1.257161, 9.28053], [3.078392, 3.286729, 8.681472], [1.84798, 5.36086, 8.160251], [3.078392, 0.041608, 7.547448], [1.848749, 2.044309, 6.908678], [3.078392, 4.163404, 6.403019], [1.839222, 6.166861, 5.915867], [3.078392, 2.426448, 4.857949], [5.53813, 4.965392, 14.38303], [6.767793, 1.272107, 15.435379], [5.53797, 3.26185, 15.920258], [6.767793, 5.376153, 16.4262], [5.538191, 7.377123, 17.063333], [6.767793, 2.059635, 17.681307], [5.538319, 4.131108, 18.199315], [6.767793, 6.160578, 18.798357], [3.078392, 0.81672, 0.327105], [4.307436, 2.899283, 0.885128], [3.078392, 4.938204, 1.471263], [4.310958, 6.96543, 2.074286], [3.078392, 1.649083, 2.586304], [4.322843, 3.715695, 3.210308], [3.078392, 5.743799, 3.859719], [4.311811, 0.457501, 4.346577], [4.308166, 6.95444, 13.893075], [5.538022, 1.694397, 13.393443], [4.30812, 3.695149, 12.752708], [5.538022, 5.754517, 12.135098], [4.308323, 0.449508, 11.618443], [5.537703, 2.480348, 11.020892], [4.308214, 4.516218, 10.426694], [5.537958, 6.599227, 9.871788], [4.308556, 1.257161, 9.28053], [5.536962, 3.28737, 8.680573], [4.308804, 5.36086, 8.160251], [5.539718, 0.042831, 7.549617], [4.308036, 2.044309, 6.908678], [5.543109, 4.156876, 6.402212], [4.317563, 6.166861, 5.915867], [5.54848, 2.439098, 4.861728], [0.618654, 4.965392, 14.38303], [1.848264, 1.271387, 15.434201], [0.618814, 3.26185, 15.920258], [1.848244, 5.375463, 16.425703], [0.618594, 7.377123, 17.063333], [1.848092, 2.058052, 17.678936], [0.618466, 4.131108, 18.199315], [1.847279, 6.16073, 18.795698], [5.538486, 0.819569, 0.330509], [6.767793, 2.902059, 0.89057], [5.537367, 4.935661, 1.483492], [6.767793, 6.969507, 2.074879], [5.537863, 1.663323, 2.598303], [6.767793, 3.71898, 3.220987], [5.547482, 5.730101, 3.859189], [6.767793, 0.453744, 4.352506], [6.767793, 6.954817, 13.89408], [0.618763, 1.694397, 13.393443], [6.767793, 3.694961, 12.752806], [0.618762, 5.754517, 12.135098], [6.767793, 0.45021, 11.619415], [0.619081, 2.480348, 11.020892], [6.767793, 4.515751, 10.427796], [0.618826, 6.599227, 9.871788], [6.767793, 1.257516, 9.281172], [0.619822, 3.28737, 8.680573], [6.767793, 5.360159, 8.163665], [0.617067, 0.042831, 7.549617], [6.767793, 2.043515, 6.911338], [0.613675, 4.156876, 6.402212], [6.767793, 6.150799, 5.912853], [0.608304, 2.439098, 4.861728], [3.078392, 4.099962, 4.44339]]}}, {"cell": "Σ9(221) tilt boundary with one H", "site": "interstitial, with like sites only 2.46 Å apart, 4 neighbours at 1.70–1.82 Å and the next at 2.34", "energy_from_the_grain_eV": -0.251, "dft_version": "0.2.0", "k_mesh": [5, 5, 2], "energy_eV": -561154.4736975242, "stress_GPa": [[1.1118, -0.0, -0.0], [-0.0, -0.4984, -0.0827], [-0.0, -0.0827, -0.9855]], "total_site_moment_bohr_magnetons": 75.8, "start_made_by": "relaxation in the learned potential PET-OMat", "start_angstrom": {"symbols": ["Ni", "Ni", "Ni", "Ni", "Ni", "Ni", "Ni", "Ni", "Ni", "Ni", "Ni", "Ni", "Ni", "Ni", "Ni", "Ni", "Ni", "Ni", "Ni", "Ni", "Ni", "Ni", "Ni", "Ni", "Ni", "Ni", "Ni", "Ni", "Ni", "Ni", "Ni", "Ni", "Ni", "Ni", "Ni", "Ni", "Ni", "Ni", "Ni", "Ni", "Ni", "Ni", "Ni", "Ni", "Ni", "Ni", "Ni", "Ni", "Ni", "Ni", "Ni", "Ni", "Ni", "Ni", "Ni", "Ni", "Ni", "Ni", "Ni", "Ni", "Ni", "Ni", "Ni", "Ni", "Ni", "Ni", "Ni", "Ni", "Ni", "Ni", "Ni", "Ni", "Ni", "Ni", "Ni", "Ni", "Ni", "Ni", "Ni", "Ni", "Ni", "Ni", "Ni", "Ni", "Ni", "Ni", "Ni", "Ni", "Ni", "Ni", "Ni", "Ni", "Ni", "Ni", "Ni", "Ni", "H"], "cell": [[7.378801, 0.0, 0.0], [0.0, 7.378801, 0.0], [0.0, 0.0, 19.057389]], "positions": [[3.075204, 4.962135, 14.378697], [4.30514, 1.266667, 15.430261], [3.075204, 3.257432, 15.914296], [4.304977, 5.371848, 16.421604], [3.075204, 7.372159, 17.058658], [4.305246, 2.054443, 17.674591], [3.075204, 4.125787, 18.193455], [4.304982, 6.154819, 18.792241], [0.615269, 0.813486, 0.325206], [1.844999, 2.896252, 0.881329], [0.615756, 4.929401, 1.476788], [1.846, 6.958263, 2.066845], [0.614191, 1.658624, 2.587804], [1.845729, 3.710703, 3.211742], [0.613977, 5.711898, 3.850675], [1.836461, 0.443434, 4.320814], [1.845308, 6.951578, 13.887878], [3.075204, 1.69078, 13.389084], [1.845071, 3.691284, 12.748682], [3.075204, 5.750168, 12.13233], [1.845609, 0.445672, 11.613298], [3.075204, 2.477301, 11.017284], [1.844631, 4.514412, 10.423262], [3.075204, 6.593225, 9.867517], [1.844536, 1.25247, 9.2801], [3.075204, 3.290303, 8.684444], [1.845115, 5.356176, 8.152881], [3.075204, 0.026464, 7.540996], [1.826217, 2.061549, 6.918894], [3.075204, 4.165139, 6.390607], [1.83738, 6.138212, 5.895168], [3.075204, 2.44531, 4.845787], [5.535013, 4.962583, 14.378622], [6.764605, 1.266359, 15.430185], [5.534915, 3.257517, 15.913877], [6.764605, 5.372064, 16.421994], [5.534846, 7.371992, 17.059247], [6.764605, 2.054273, 17.674646], [5.534846, 4.126194, 18.192993], [6.764605, 6.155178, 18.793677], [3.075204, 0.81369, 0.323452], [4.30541, 2.896252, 0.881329], [3.075204, 4.928297, 1.476994], [4.304409, 6.958263, 2.066845], [3.075204, 1.658159, 2.584306], [4.30468, 3.710703, 3.211742], [3.075204, 5.71108, 3.852898], [4.313948, 0.443434, 4.320814], [4.305101, 6.951578, 13.887878], [5.534874, 1.690589, 13.388514], [4.305338, 3.691284, 12.748682], [5.534564, 5.751646, 12.13046], [4.3048, 0.445672, 11.613298], [5.535157, 2.477376, 11.015471], [4.305778, 4.514412, 10.423262], [5.534574, 6.594778, 9.864258], [4.305873, 1.25247, 9.2801], [5.537475, 3.287263, 8.679496], [4.305294, 5.356176, 8.152881], [5.541461, 0.030948, 7.542025], [4.324192, 2.061549, 6.918894], [5.536838, 4.150915, 6.390025], [4.313028, 6.138212, 5.895168], [5.542139, 2.446552, 4.843997], [0.615396, 4.962583, 14.378622], [1.845269, 1.266667, 15.430261], [0.615494, 3.257517, 15.913877], [1.845432, 5.371848, 16.421604], [0.615563, 7.371992, 17.059247], [1.845163, 2.054443, 17.674591], [0.615563, 4.126194, 18.192993], [1.845427, 6.154819, 18.792241], [5.53514, 0.813486, 0.325206], [6.764605, 2.896316, 0.880595], [5.534652, 4.929401, 1.476788], [6.764605, 6.960487, 2.073761], [5.536217, 1.658624, 2.587804], [6.764605, 3.714284, 3.207911], [5.536432, 5.711898, 3.850675], [6.764605, 0.454048, 4.347393], [6.764605, 6.951708, 13.887086], [0.615535, 1.690589, 13.388514], [6.764605, 3.691321, 12.748289], [0.615845, 5.751646, 12.13046], [6.764605, 0.446239, 11.6117], [0.615252, 2.477376, 11.015471], [6.764605, 4.516111, 10.425206], [0.615834, 6.594778, 9.864258], [6.764605, 1.254004, 9.273031], [0.612934, 3.287263, 8.679496], [6.764605, 5.353733, 8.152634], [0.608948, 0.030948, 7.542025], [6.764605, 2.039897, 6.900949], [0.613571, 4.150915, 6.390025], [6.764605, 6.145057, 5.899262], [0.60827, 2.446552, 4.843997], [3.075204, 1.163613, 6.153586]]}, "relaxed_by_dft_angstrom": {"symbols": ["Ni", "Ni", "Ni", "Ni", "Ni", "Ni", "Ni", "Ni", "Ni", "Ni", "Ni", "Ni", "Ni", "Ni", "Ni", "Ni", "Ni", "Ni", "Ni", "Ni", "Ni", "Ni", "Ni", "Ni", "Ni", "Ni", "Ni", "Ni", "Ni", "Ni", "Ni", "Ni", "Ni", "Ni", "Ni", "Ni", "Ni", "Ni", "Ni", "Ni", "Ni", "Ni", "Ni", "Ni", "Ni", "Ni", "Ni", "Ni", "Ni", "Ni", "Ni", "Ni", "Ni", "Ni", "Ni", "Ni", "Ni", "Ni", "Ni", "Ni", "Ni", "Ni", "Ni", "Ni", "Ni", "Ni", "Ni", "Ni", "Ni", "Ni", "Ni", "Ni", "Ni", "Ni", "Ni", "Ni", "Ni", "Ni", "Ni", "Ni", "Ni", "Ni", "Ni", "Ni", "Ni", "Ni", "Ni", "Ni", "Ni", "Ni", "Ni", "Ni", "Ni", "Ni", "Ni", "Ni", "H"], "cell": [[7.378801, 0.0, 0.0], [0.0, 7.378801, 0.0], [0.0, 0.0, 19.057389]], "positions": [[3.075204, 4.960791, 14.378163], [4.305276, 1.26653, 15.42991], [3.075204, 3.256071, 15.914256], [4.305009, 5.370796, 16.420191], [3.075204, 7.371633, 17.057582], [4.305331, 2.053445, 17.674794], [3.075204, 4.125303, 18.19251], [4.305001, 6.154379, 18.791328], [0.615024, 0.81201, 0.324069], [1.845089, 2.895541, 0.881024], [0.616048, 4.929271, 1.475871], [1.84592, 6.9578, 2.067595], [0.614976, 1.657016, 2.586751], [1.845073, 3.71026, 3.209942], [0.614138, 5.711606, 3.851037], [1.833968, 0.443495, 4.322489], [1.845627, 6.950701, 13.888712], [3.075204, 1.68976, 13.388537], [1.845129, 3.690924, 12.748433], [3.075204, 5.750254, 12.132328], [1.845519, 0.445839, 11.613668], [3.075204, 2.476612, 11.017618], [1.844611, 4.514707, 10.423937], [3.075204, 6.594835, 9.867397], [1.8444, 1.252584, 9.278971], [3.075204, 3.290675, 8.685942], [1.844258, 5.355815, 8.154799], [3.075204, 0.024135, 7.540127], [1.824543, 2.060269, 6.916372], [3.075204, 4.167172, 6.392896], [1.836576, 6.136961, 5.895469], [3.075204, 2.449338, 4.84439], [5.535058, 4.962007, 14.377987], [6.764605, 1.265886, 15.429793], [5.534959, 3.256535, 15.913387], [6.764605, 5.371009, 16.421015], [5.53472, 7.37145, 17.058391], [6.764605, 2.053515, 17.674226], [5.534657, 4.126009, 18.191547], [6.764605, 6.15484, 18.792363], [3.075204, 0.812152, 0.322783], [4.305319, 2.895541, 0.881024], [3.075204, 4.92846, 1.476007], [4.304488, 6.9578, 2.067595], [3.075204, 1.655874, 2.585206], [4.305336, 3.71026, 3.209942], [3.075204, 5.710938, 3.853318], [4.316441, 0.443495, 4.322489], [4.304782, 6.950701, 13.888712], [5.534731, 1.6904, 13.388873], [4.30528, 3.690924, 12.748433], [5.534368, 5.751858, 12.130811], [4.30489, 0.445839, 11.613668], [5.535093, 2.476734, 11.016479], [4.305798, 4.514707, 10.423937], [5.534239, 6.595965, 9.865085], [4.306009, 1.252584, 9.278971], [5.536559, 3.286655, 8.681307], [4.30615, 5.355815, 8.154799], [5.544114, 0.029376, 7.542111], [4.325866, 2.060269, 6.916372], [5.536153, 4.151158, 6.393303], [4.313833, 6.136961, 5.895469], [5.543911, 2.450428, 4.84201], [0.615351, 4.962007, 14.377987], [1.845132, 1.26653, 15.42991], [0.615449, 3.256535, 15.913387], [1.845399, 5.370796, 16.420191], [0.615689, 7.37145, 17.058391], [1.845078, 2.053445, 17.674794], [0.615752, 4.126009, 18.191547], [1.845407, 6.154379, 18.791328], [5.535385, 0.81201, 0.324069], [6.764605, 2.89597, 0.879448], [5.53436, 4.929271, 1.475871], [6.764605, 6.959946, 2.074096], [5.535433, 1.657016, 2.586751], [6.764605, 3.713937, 3.20368], [5.53627, 5.711606, 3.851037], [6.764605, 0.45465, 4.348955], [6.764605, 6.951044, 13.887957], [0.615678, 1.6904, 13.388873], [6.764605, 3.691224, 12.748422], [0.616041, 5.751858, 12.130811], [6.764605, 0.446363, 11.612626], [0.615315, 2.476734, 11.016479], [6.764605, 4.515519, 10.425811], [0.616169, 6.595965, 9.865085], [6.764605, 1.254661, 9.27265], [0.613849, 3.286655, 8.681307], [6.764605, 5.35311, 8.155006], [0.606295, 0.029376, 7.542111], [6.764605, 2.043066, 6.901296], [0.614256, 4.151158, 6.393303], [6.764605, 6.142965, 5.898489], [0.606498, 2.450428, 4.84201], [3.075204, 1.192454, 6.162607]]}}, {"cell": "Σ9(221) tilt boundary with one H", "site": "interstitial, with like sites only 2.46 Å apart, 5 neighbours at 1.72–1.87 Å and the next at 2.41", "energy_from_the_grain_eV": -0.212, "dft_version": "0.2.0", "k_mesh": [5, 5, 2], "energy_eV": -561154.433217365, "stress_GPa": [[1.0063, -0.0, -0.0], [-0.0, -0.5635, -0.1381], [-0.0, -0.1381, -1.0915]], "total_site_moment_bohr_magnetons": 75.7, "start_made_by": "relaxation in the learned potential PET-OMat", "start_angstrom": {"symbols": ["Ni", "Ni", "Ni", "Ni", "Ni", "Ni", "Ni", "Ni", "Ni", "Ni", "Ni", "Ni", "Ni", "Ni", "Ni", "Ni", "Ni", "Ni", "Ni", "Ni", "Ni", "Ni", "Ni", "Ni", "Ni", "Ni", "Ni", "Ni", "Ni", "Ni", "Ni", "Ni", "Ni", "Ni", "Ni", "Ni", "Ni", "Ni", "Ni", "Ni", "Ni", "Ni", "Ni", "Ni", "Ni", "Ni", "Ni", "Ni", "Ni", "Ni", "Ni", "Ni", "Ni", "Ni", "Ni", "Ni", "Ni", "Ni", "Ni", "Ni", "Ni", "Ni", "Ni", "Ni", "Ni", "Ni", "Ni", "Ni", "Ni", "Ni", "Ni", "Ni", "Ni", "Ni", "Ni", "Ni", "Ni", "Ni", "Ni", "Ni", "Ni", "Ni", "Ni", "Ni", "Ni", "Ni", "Ni", "Ni", "Ni", "Ni", "Ni", "Ni", "Ni", "Ni", "Ni", "Ni", "H"], "cell": [[7.378801, 0.0, 0.0], [0.0, 7.378801, 0.0], [0.0, 0.0, 19.057389]], "positions": [[3.075235, 4.96864, 14.384242], [4.305005, 1.26601, 15.435129], [3.075017, 3.257409, 15.91465], [4.305005, 5.369548, 16.427215], [3.075124, 7.370057, 17.062045], [4.305005, 2.052639, 17.676751], [3.074958, 4.123348, 18.195864], [4.305005, 6.152055, 18.794808], [0.615604, 0.811087, 0.329543], [1.845324, 2.893599, 0.884543], [0.615604, 4.927733, 1.479988], [1.844088, 6.954922, 2.074466], [0.615604, 1.656206, 2.592933], [1.843135, 3.711752, 3.210145], [0.615604, 5.703242, 3.865798], [1.839822, 0.443625, 4.335851], [1.845311, 6.956591, 13.890943], [3.075084, 1.698544, 13.396223], [1.845328, 3.698527, 12.753826], [3.075094, 5.757824, 12.135684], [1.845546, 0.454809, 11.620133], [3.075301, 2.484405, 11.023281], [1.84455, 4.521701, 10.428648], [3.074637, 6.604061, 9.873209], [1.845483, 1.262287, 9.281868], [3.073145, 3.293771, 8.690329], [1.842109, 5.369339, 8.164351], [3.07415, 0.044927, 7.547581], [1.836814, 2.044583, 6.914947], [3.046309, 4.173402, 6.41617], [1.843246, 6.163962, 5.910246], [3.047376, 2.42425, 4.841977], [5.534774, 4.96864, 14.384242], [6.764747, 1.266192, 15.43583], [5.534992, 3.257409, 15.91465], [6.764723, 5.370089, 16.427428], [5.534885, 7.370057, 17.062045], [6.764836, 2.052965, 17.678139], [5.535051, 4.123348, 18.195864], [6.76469, 6.15259, 18.796341], [3.075035, 0.809947, 0.326427], [4.305005, 2.891909, 0.881075], [3.074547, 4.92709, 1.478731], [4.305005, 6.953749, 2.071033], [3.073983, 1.650721, 2.586437], [4.305005, 3.707568, 3.195359], [3.074331, 5.714437, 3.85774], [4.305005, 0.443743, 4.328661], [4.305005, 6.956698, 13.889945], [5.534925, 1.698544, 13.396223], [4.305005, 3.698487, 12.754544], [5.534915, 5.757824, 12.135684], [4.305005, 0.45421, 11.619027], [5.534708, 2.484405, 11.023281], [4.305005, 4.521262, 10.429673], [5.535372, 6.604061, 9.873209], [4.305005, 1.261826, 9.281906], [5.536864, 3.293771, 8.690329], [4.305005, 5.369859, 8.166352], [5.535859, 0.044927, 7.547581], [4.305005, 2.038079, 6.921802], [5.5637, 4.173402, 6.41617], [4.305005, 6.16738, 5.909199], [5.562633, 2.42425, 4.841977], [0.615604, 4.96809, 14.384362], [1.845262, 1.266192, 15.43583], [0.615604, 3.257571, 15.91565], [1.845286, 5.370089, 16.427428], [0.615604, 7.370474, 17.063247], [1.845173, 2.052965, 17.678139], [0.615604, 4.12364, 18.196836], [1.845319, 6.15259, 18.796341], [5.534974, 0.809947, 0.326427], [6.764685, 2.893599, 0.884543], [5.535462, 4.92709, 1.478731], [6.765921, 6.954922, 2.074466], [5.536026, 1.650721, 2.586437], [6.766874, 3.711752, 3.210145], [5.535678, 5.714437, 3.85774], [6.770187, 0.443625, 4.335851], [6.764698, 6.956591, 13.890943], [0.615604, 1.69906, 13.396409], [6.764681, 3.698527, 12.753826], [0.615604, 5.757756, 12.135943], [6.764463, 0.454809, 11.620133], [0.615604, 2.485051, 11.021049], [6.765459, 4.521701, 10.428648], [0.615604, 6.606059, 9.875677], [6.764526, 1.262287, 9.281868], [0.615604, 3.295143, 8.679069], [6.7679, 5.369339, 8.164351], [0.615604, 0.044486, 7.549545], [6.773195, 2.044583, 6.914947], [0.615604, 4.161942, 6.389082], [6.766763, 6.163962, 5.910246], [0.615604, 2.439062, 4.855537], [4.305005, 3.343486, 5.578957]]}, "relaxed_by_dft_angstrom": {"symbols": ["Ni", "Ni", "Ni", "Ni", "Ni", "Ni", "Ni", "Ni", "Ni", "Ni", "Ni", "Ni", "Ni", "Ni", "Ni", "Ni", "Ni", "Ni", "Ni", "Ni", "Ni", "Ni", "Ni", "Ni", "Ni", "Ni", "Ni", "Ni", "Ni", "Ni", "Ni", "Ni", "Ni", "Ni", "Ni", "Ni", "Ni", "Ni", "Ni", "Ni", "Ni", "Ni", "Ni", "Ni", "Ni", "Ni", "Ni", "Ni", "Ni", "Ni", "Ni", "Ni", "Ni", "Ni", "Ni", "Ni", "Ni", "Ni", "Ni", "Ni", "Ni", "Ni", "Ni", "Ni", "Ni", "Ni", "Ni", "Ni", "Ni", "Ni", "Ni", "Ni", "Ni", "Ni", "Ni", "Ni", "Ni", "Ni", "Ni", "Ni", "Ni", "Ni", "Ni", "Ni", "Ni", "Ni", "Ni", "Ni", "Ni", "Ni", "Ni", "Ni", "Ni", "Ni", "Ni", "Ni", "H"], "cell": [[7.378801, 0.0, 0.0], [0.0, 7.378801, 0.0], [0.0, 0.0, 19.057389]], "positions": [[3.075235, 4.96864, 14.384242], [4.305005, 1.26601, 15.435129], [3.075017, 3.257409, 15.91465], [4.305005, 5.369548, 16.427215], [3.075124, 7.370057, 17.062045], [4.305005, 2.052639, 17.676751], [3.074958, 4.123348, 18.195864], [4.305005, 6.152055, 18.794808], [0.615604, 0.811087, 0.329543], [1.845324, 2.893599, 0.884543], [0.615604, 4.927733, 1.479988], [1.844088, 6.954922, 2.074466], [0.615604, 1.656206, 2.592933], [1.843135, 3.711752, 3.210145], [0.615604, 5.703242, 3.865798], [1.839822, 0.443625, 4.335851], [1.845311, 6.956591, 13.890943], [3.075084, 1.698544, 13.396223], [1.845328, 3.698527, 12.753826], [3.075094, 5.757824, 12.135684], [1.845546, 0.454809, 11.620133], [3.075301, 2.484405, 11.023281], [1.84455, 4.521701, 10.428648], [3.074637, 6.604061, 9.873209], [1.845483, 1.262287, 9.281868], [3.073145, 3.293771, 8.690329], [1.842109, 5.369339, 8.164351], [3.07415, 0.044927, 7.547581], [1.836814, 2.044583, 6.914947], [3.046309, 4.173402, 6.41617], [1.843246, 6.163962, 5.910246], [3.047376, 2.42425, 4.841977], [5.534774, 4.96864, 14.384242], [6.764747, 1.266192, 15.43583], [5.534992, 3.257409, 15.91465], [6.764723, 5.370089, 16.427428], [5.534885, 7.370057, 17.062045], [6.764836, 2.052965, 17.678139], [5.535051, 4.123348, 18.195864], [6.76469, 6.15259, 18.796341], [3.075035, 0.809947, 0.326427], [4.305005, 2.891909, 0.881075], [3.074547, 4.92709, 1.478731], [4.305005, 6.953749, 2.071033], [3.073983, 1.650721, 2.586437], [4.305005, 3.707568, 3.195359], [3.074331, 5.714437, 3.85774], [4.305005, 0.443743, 4.328661], [4.305005, 6.956698, 13.889945], [5.534925, 1.698544, 13.396223], [4.305005, 3.698487, 12.754544], [5.534915, 5.757824, 12.135684], [4.305005, 0.45421, 11.619027], [5.534708, 2.484405, 11.023281], [4.305005, 4.521262, 10.429673], [5.535372, 6.604061, 9.873209], [4.305005, 1.261826, 9.281906], [5.536864, 3.293771, 8.690329], [4.305005, 5.369859, 8.166352], [5.535859, 0.044927, 7.547581], [4.305005, 2.038079, 6.921802], [5.5637, 4.173402, 6.41617], [4.305005, 6.16738, 5.909199], [5.562633, 2.42425, 4.841977], [0.615604, 4.96809, 14.384362], [1.845262, 1.266192, 15.43583], [0.615604, 3.257571, 15.91565], [1.845286, 5.370089, 16.427428], [0.615604, 7.370474, 17.063247], [1.845173, 2.052965, 17.678139], [0.615604, 4.12364, 18.196836], [1.845319, 6.15259, 18.796341], [5.534974, 0.809947, 0.326427], [6.764685, 2.893599, 0.884543], [5.535462, 4.92709, 1.478731], [6.765921, 6.954922, 2.074466], [5.536026, 1.650721, 2.586437], [6.766874, 3.711752, 3.210145], [5.535678, 5.714437, 3.85774], [6.770187, 0.443625, 4.335851], [6.764698, 6.956591, 13.890943], [0.615604, 1.69906, 13.396409], [6.764681, 3.698527, 12.753826], [0.615604, 5.757756, 12.135943], [6.764463, 0.454809, 11.620133], [0.615604, 2.485051, 11.021049], [6.765459, 4.521701, 10.428648], [0.615604, 6.606059, 9.875677], [6.764526, 1.262287, 9.281868], [0.615604, 3.295143, 8.679069], [6.7679, 5.369339, 8.164351], [0.615604, 0.044486, 7.549545], [6.773195, 2.044583, 6.914947], [0.615604, 4.161942, 6.389082], [6.766763, 6.163962, 5.910246], [0.615604, 2.439062, 4.855537], [4.305005, 3.343486, 5.578957]]}}, {"cell": "clean Σ5(100) twist boundary", "dft_version": "0.2.0", "k_mesh": [4, 4, 2], "energy_eV": -584519.1276178955, "stress_GPa": [[1.8382, 0.0, -0.0], [0.0, 1.8382, -0.0], [-0.0, -0.0, 0.2944]], "total_site_moment_bohr_magnetons": 81.76, "start_made_by": "relaxation in the learned potential PET-OMat", "start_angstrom": {"symbols": ["Ni", "Ni", "Ni", "Ni", "Ni", "Ni", "Ni", "Ni", "Ni", "Ni", "Ni", "Ni", "Ni", "Ni", "Ni", "Ni", "Ni", "Ni", "Ni", "Ni", "Ni", "Ni", "Ni", "Ni", "Ni", "Ni", "Ni", "Ni", "Ni", "Ni", "Ni", "Ni", "Ni", "Ni", "Ni", "Ni", "Ni", "Ni", "Ni", "Ni", "Ni", "Ni", "Ni", "Ni", "Ni", "Ni", "Ni", "Ni", "Ni", "Ni", "Ni", "Ni", "Ni", "Ni", "Ni", "Ni", "Ni", "Ni", "Ni", "Ni", "Ni", "Ni", "Ni", "Ni", "Ni", "Ni", "Ni", "Ni", "Ni", "Ni", "Ni", "Ni", "Ni", "Ni", "Ni", "Ni", "Ni", "Ni", "Ni", "Ni", "Ni", "Ni", "Ni", "Ni", "Ni", "Ni", "Ni", "Ni", "Ni", "Ni", "Ni", "Ni", "Ni", "Ni", "Ni", "Ni", "Ni", "Ni", "Ni", "Ni"], "cell": [[7.378801, -2.4596, 0.0], [2.4596, 7.378801, 0.0], [0.0, 0.0, 17.910358]], "positions": [[7.440753, 2.481685, 14.490384], [2.401467, 2.464454, 14.490384], [2.470125, 4.872627, 14.490384], [4.92111, 2.47307, 14.270208], [7.372094, 0.073512, 14.490384], [8.627154, 3.716359, 16.165516], [3.704799, 3.686226, 16.165516], [6.13742, 1.259913, 16.165516], [1.215066, 1.22978, 16.165516], [8.61051, 1.243269, 16.227133], [7.38071, -2.446131, 0.010575], [7.368825, 0.003515, 0.010575], [7.370756, 2.484954, 0.010575], [2.471463, 2.461185, 0.010575], [2.473394, 4.942624, 0.010575], [1.215066, 1.22978, 1.765991], [8.61051, 1.243269, 1.704374], [8.627154, 3.716359, 1.765991], [3.704799, 3.686226, 1.765991], [6.13742, 1.259913, 1.765991], [2.401467, 2.464454, 3.441123], [2.470125, 4.872627, 3.441123], [7.38071, -2.446131, 3.661299], [7.372094, 0.073512, 3.441123], [7.440753, 2.481685, 3.441123], [2.750388, 5.713415, 12.396301], [7.091832, -0.767276, 12.396301], [6.599965, 2.761948, 12.396301], [8.61051, 1.243269, 12.616478], [3.242254, 2.184191, 12.396301], [6.909568, 1.00253, 10.72117], [1.472448, 2.001927, 10.72117], [8.369771, 2.944212, 10.72117], [2.932652, 3.943609, 10.72117], [7.38071, -2.446131, 10.659552], [8.61051, 1.243269, 8.965753], [3.184296, 2.223574, 8.965753], [2.711005, 5.655456, 8.965753], [7.131214, -0.709317, 8.965753], [6.657924, 2.722565, 8.965753], [2.932652, 3.943609, 7.210337], [4.92111, 2.47307, 7.271954], [6.909568, 1.00253, 7.210337], [1.472448, 2.001927, 7.210337], [8.369771, 2.944212, 7.210337], [7.091832, -0.767276, 5.535205], [6.599965, 2.761948, 5.535205], [8.61051, 1.243269, 5.315029], [3.242254, 2.184191, 5.535205], [2.750388, 5.713415, 5.535205], [2.521552, 0.022085, 14.490384], [7.320667, 4.924054, 14.490384], [4.929725, -0.046574, 14.490384], [7.38071, -2.446131, 14.270208], [4.912494, 4.992713, 14.490384], [3.707953, 1.256759, 16.165516], [6.164399, -1.232974, 16.165516], [3.67782, 6.179113, 16.165516], [6.134266, 3.68938, 16.165516], [3.69131, -1.216331, 16.227133], [4.92111, 2.47307, 0.010575], [4.909225, 4.922716, 0.010575], [2.451556, 0.025354, 0.010575], [7.390664, 4.920785, 0.010575], [4.932995, 0.023423, 0.010575], [6.134266, 3.68938, 1.765991], [3.69131, -1.216331, 1.704374], [3.707953, 1.256759, 1.765991], [6.164399, -1.232974, 1.765991], [3.67782, 6.179113, 1.765991], [7.320667, 4.924054, 3.441123], [4.929725, -0.046574, 3.441123], [4.92111, 2.47307, 3.661299], [4.912494, 4.992713, 3.441123], [2.521552, 0.022085, 3.441123], [5.209988, 0.794214, 12.396301], [4.632232, 4.151925, 12.396301], [1.680764, 0.302347, 12.396301], [3.69131, -1.216331, 12.616478], [8.161455, 4.643792, 12.396301], [4.449968, 5.921731, 10.72117], [6.391649, 4.461528, 10.72117], [3.450571, 0.484611, 10.72117], [5.392252, -0.975592, 10.72117], [4.92111, 2.47307, 10.659552], [3.69131, -1.216331, 8.965753], [8.103496, 4.683174, 8.965753], [5.170605, 0.736255, 8.965753], [4.671614, 4.209884, 8.965753], [1.738723, 0.262965, 8.965753], [5.392252, -0.975592, 7.210337], [7.38071, -2.446131, 7.271954], [4.449968, 5.921731, 7.210337], [6.391649, 4.461528, 7.210337], [3.450571, 0.484611, 7.210337], [4.632232, 4.151925, 5.535205], [1.680764, 0.302347, 5.535205], [3.69131, -1.216331, 5.315029], [8.161455, 4.643792, 5.535205], [5.209988, 0.794214, 5.535205]]}, "relaxed_by_dft_angstrom": {"symbols": ["Ni", "Ni", "Ni", "Ni", "Ni", "Ni", "Ni", "Ni", "Ni", "Ni", "Ni", "Ni", "Ni", "Ni", "Ni", "Ni", "Ni", "Ni", "Ni", "Ni", "Ni", "Ni", "Ni", "Ni", "Ni", "Ni", "Ni", "Ni", "Ni", "Ni", "Ni", "Ni", "Ni", "Ni", "Ni", "Ni", "Ni", "Ni", "Ni", "Ni", "Ni", "Ni", "Ni", "Ni", "Ni", "Ni", "Ni", "Ni", "Ni", "Ni", "Ni", "Ni", "Ni", "Ni", "Ni", "Ni", "Ni", "Ni", "Ni", "Ni", "Ni", "Ni", "Ni", "Ni", "Ni", "Ni", "Ni", "Ni", "Ni", "Ni", "Ni", "Ni", "Ni", "Ni", "Ni", "Ni", "Ni", "Ni", "Ni", "Ni", "Ni", "Ni", "Ni", "Ni", "Ni", "Ni", "Ni", "Ni", "Ni", "Ni", "Ni", "Ni", "Ni", "Ni", "Ni", "Ni", "Ni", "Ni", "Ni", "Ni"], "cell": [[7.378801, -2.4596, 0.0], [2.4596, 7.378801, 0.0], [0.0, 0.0, 17.910358]], "positions": [[7.438631, 2.476388, 14.48722], [2.403589, 2.469751, 14.48722], [2.464828, 4.874749, 14.48722], [4.92111, 2.47307, 14.270593], [7.377391, 0.07139, 14.48722], [8.626785, 3.713868, 16.164908], [3.702307, 3.686595, 16.164908], [6.139912, 1.259544, 16.164908], [1.215434, 1.232271, 16.164908], [8.61051, 1.24327, 16.226609], [7.38071, -2.446131, 0.010574], [7.368129, 0.004478, 0.010574], [7.371718, 2.485651, 0.010574], [2.470501, 2.460488, 0.010574], [2.474091, 4.941661, 0.010574], [1.215434, 1.232271, 1.766598], [8.61051, 1.24327, 1.704898], [8.626785, 3.713868, 1.766598], [3.702307, 3.686595, 1.766598], [6.139912, 1.259544, 1.766598], [2.403589, 2.469751, 3.444287], [2.464828, 4.874749, 3.444287], [7.38071, -2.446131, 3.660914], [7.377391, 0.07139, 3.444287], [7.438631, 2.476388, 3.444287], [2.744877, 5.714895, 12.399466], [7.097343, -0.768756, 12.399466], [6.598485, 2.756437, 12.399466], [8.61051, 1.24327, 12.616093], [3.243735, 2.189702, 12.399466], [6.907353, 1.003731, 10.721777], [1.471248, 1.999712, 10.721777], [8.370971, 2.946427, 10.721777], [2.934866, 3.942408, 10.721777], [7.38071, -2.446131, 10.660077], [8.61051, 1.24327, 8.965753], [3.184647, 2.222439, 8.965753], [2.71214, 5.655807, 8.965753], [7.13008, -0.709668, 8.965753], [6.657572, 2.7237, 8.965753], [2.934866, 3.942408, 7.209729], [4.92111, 2.47307, 7.27143], [6.907353, 1.003731, 7.209729], [1.471248, 1.999712, 7.209729], [8.370971, 2.946427, 7.209729], [7.097343, -0.768756, 5.532041], [6.598485, 2.756437, 5.532041], [8.61051, 1.24327, 5.315414], [3.243735, 2.189702, 5.532041], [2.744877, 5.714895, 5.532041], [2.51943, 0.016788, 14.48722], [7.322789, 4.929351, 14.48722], [4.924429, -0.044452, 14.48722], [7.38071, -2.446131, 14.270593], [4.917791, 4.990591, 14.48722], [3.707585, 1.254267, 16.164908], [6.161908, -1.232606, 16.164908], [3.680312, 6.178745, 16.164908], [6.134635, 3.691872, 16.164908], [3.69131, -1.216331, 16.226609], [4.92111, 2.47307, 0.010574], [4.908528, 4.923678, 0.010574], [2.452518, 0.026051, 0.010574], [7.389702, 4.920088, 0.010574], [4.933691, 0.022461, 0.010574], [6.134635, 3.691872, 1.766598], [3.69131, -1.216331, 1.704898], [3.707585, 1.254267, 1.766598], [6.161908, -1.232606, 1.766598], [3.680312, 6.178745, 1.766598], [7.322789, 4.929351, 3.444287], [4.924429, -0.044452, 3.444287], [4.92111, 2.47307, 3.660914], [4.917791, 4.990591, 3.444287], [2.51943, 0.016788, 3.444287], [5.204477, 0.795695, 12.399466], [4.637742, 4.150444, 12.399466], [1.679284, 0.296837, 12.399466], [3.69131, -1.216331, 12.616093], [8.162935, 4.649302, 12.399466], [4.447753, 5.922931, 10.721777], [6.390448, 4.459313, 10.721777], [3.451771, 0.486826, 10.721777], [5.394467, -0.976792, 10.721777], [4.92111, 2.47307, 10.660077], [3.69131, -1.216331, 8.965753], [8.103848, 4.68204, 8.965753], [5.17174, 0.736607, 8.965753], [4.670479, 4.209532, 8.965753], [1.738372, 0.264099, 8.965753], [5.394467, -0.976792, 7.209729], [7.38071, -2.446131, 7.27143], [4.447753, 5.922931, 7.209729], [6.390448, 4.459313, 7.209729], [3.451771, 0.486826, 7.209729], [4.637742, 4.150444, 5.532041], [1.679284, 0.296837, 5.532041], [3.69131, -1.216331, 5.315414], [8.162935, 4.649302, 5.532041], [5.204477, 0.795695, 5.532041]]}}, {"cell": "Σ5(100) twist boundary with one H", "site": "interstitial, 4 neighbours at 1.66–1.67 Å and the next at 2.84", "energy_from_the_grain_eV": -0.264, "dft_version": "0.2.0", "k_mesh": [4, 4, 2], "energy_eV": -584535.1056347162, "stress_GPa": [[1.4535, -0.042, 0.0193], [-0.042, 1.3415, 0.0578], [0.0193, 0.0578, -0.2091]], "total_site_moment_bohr_magnetons": 80.89, "start_made_by": "relaxation in the learned potential PET-OMat", "start_angstrom": {"symbols": ["Ni", "Ni", "Ni", "Ni", "Ni", "Ni", "Ni", "Ni", "Ni", "Ni", "Ni", "Ni", "Ni", "Ni", "Ni", "Ni", "Ni", "Ni", "Ni", "Ni", "Ni", "Ni", "Ni", "Ni", "Ni", "Ni", "Ni", "Ni", "Ni", "Ni", "Ni", "Ni", "Ni", "Ni", "Ni", "Ni", "Ni", "Ni", "Ni", "Ni", "Ni", "Ni", "Ni", "Ni", "Ni", "Ni", "Ni", "Ni", "Ni", "Ni", "Ni", "Ni", "Ni", "Ni", "Ni", "Ni", "Ni", "Ni", "Ni", "Ni", "Ni", "Ni", "Ni", "Ni", "Ni", "Ni", "Ni", "Ni", "Ni", "Ni", "Ni", "Ni", "Ni", "Ni", "Ni", "Ni", "Ni", "Ni", "Ni", "Ni", "Ni", "Ni", "Ni", "Ni", "Ni", "Ni", "Ni", "Ni", "Ni", "Ni", "Ni", "Ni", "Ni", "Ni", "Ni", "Ni", "Ni", "Ni", "Ni", "Ni", "H"], "cell": [[7.378801, -2.4596, 0.0], [2.4596, 7.378801, 0.0], [0.0, 0.0, 17.910358]], "positions": [[7.420116, 2.423638, 14.529004], [2.399119, 2.461909, 14.491517], [2.465575, 4.867653, 14.492156], [4.903103, 2.468824, 14.279798], [7.37587, 0.049925, 14.501294], [8.631291, 3.707094, 16.181019], [3.698634, 3.682037, 16.173798], [6.131418, 1.246644, 16.1876], [1.216832, 1.225222, 16.178638], [8.611531, 1.231148, 16.241133], [7.380483, -2.451777, 0.021121], [7.367809, -0.000505, 0.025126], [7.370664, 2.480957, 0.018529], [2.4698, 2.454858, 0.022955], [2.473359, 4.935745, 0.01979], [1.21363, 1.227679, 1.775346], [8.610124, 1.239986, 1.713124], [8.625105, 3.709771, 1.774296], [3.700583, 3.683056, 1.775245], [6.138212, 1.256434, 1.774262], [2.401131, 2.465181, 3.451846], [2.46371, 4.871888, 3.451657], [7.379166, -2.446039, 3.666483], [7.376186, 0.069345, 3.448365], [7.436764, 2.471749, 3.447941], [2.751749, 5.726173, 12.403263], [7.111022, -0.744621, 12.394125], [6.588584, 2.732902, 12.377886], [8.624648, 1.236953, 12.616655], [3.248515, 2.199608, 12.400418], [6.911857, 1.009257, 10.711673], [1.478613, 2.010562, 10.71678], [8.380657, 2.955193, 10.714399], [2.9395, 3.952621, 10.721337], [7.390816, -2.430996, 10.654286], [8.615733, 1.253973, 8.96394], [3.188165, 2.232625, 8.962326], [2.71712, 5.667029, 8.965271], [7.134831, -0.699439, 8.959935], [6.661135, 2.73456, 8.966362], [2.9377, 3.953164, 7.210467], [4.925331, 2.483942, 7.271216], [6.910934, 1.015344, 7.209423], [1.474577, 2.010518, 7.209714], [8.374103, 2.956762, 7.210764], [7.099623, -0.760347, 5.536696], [6.601731, 2.768912, 5.532991], [8.611236, 1.250173, 5.318577], [3.247378, 2.201114, 5.536335], [2.747716, 5.723904, 5.533403], [2.519327, 0.012046, 14.495001], [7.331006, 4.960169, 14.517532], [4.923798, -0.035062, 14.495946], [7.397827, -2.44351, 14.278764], [4.913464, 4.989224, 14.495438], [3.703308, 1.250879, 16.176573], [6.164213, -1.23368, 16.183745], [3.679908, 6.173845, 16.174081], [6.126107, 3.687992, 16.182628], [3.689172, -1.216204, 16.23895], [4.917018, 2.468692, 0.021422], [4.906102, 4.920623, 0.019811], [2.451237, 0.021841, 0.022735], [7.388053, 4.915312, 0.018699], [4.929655, 0.016513, 0.025446], [6.133233, 3.688009, 1.772823], [3.69018, -1.221511, 1.713845], [3.706599, 1.250784, 1.777098], [6.159822, -1.237995, 1.775637], [3.678142, 6.17449, 1.774593], [7.319917, 4.923474, 3.45207], [4.923776, -0.047952, 3.451688], [4.920532, 2.473451, 3.666383], [4.916544, 4.987938, 3.448485], [2.517514, 0.011523, 3.448726], [5.200355, 0.794613, 12.399473], [4.637117, 4.160184, 12.399981], [1.682429, 0.311843, 12.403902], [3.681468, -1.196081, 12.615621], [8.18179, 4.708661, 12.366414], [4.449566, 5.934832, 10.72162], [6.38797, 4.473584, 10.71279], [3.452398, 0.498154, 10.718845], [5.397428, -0.955325, 10.707817], [4.92134, 2.480301, 10.656469], [3.692679, -1.204324, 8.963639], [8.107838, 4.692479, 8.966532], [5.174098, 0.749838, 8.959615], [4.672388, 4.219481, 8.96525], [1.743206, 0.275074, 8.962106], [5.396989, -0.967233, 7.210798], [7.384388, -2.437222, 7.271936], [4.450514, 5.932847, 7.209815], [6.393661, 4.469295, 7.212237], [3.455088, 0.496254, 7.207961], [4.640353, 4.159364, 5.536575], [1.682076, 0.308018, 5.533214], [3.692635, -1.210239, 5.318677], [8.166242, 4.660183, 5.537119], [5.208071, 0.804938, 5.533373], [7.450009, 3.683131, 13.447709]]}, "relaxed_by_dft_angstrom": {"symbols": ["Ni", "Ni", "Ni", "Ni", "Ni", "Ni", "Ni", "Ni", "Ni", "Ni", "Ni", "Ni", "Ni", "Ni", "Ni", "Ni", "Ni", "Ni", "Ni", "Ni", "Ni", "Ni", "Ni", "Ni", "Ni", "Ni", "Ni", "Ni", "Ni", "Ni", "Ni", "Ni", "Ni", "Ni", "Ni", "Ni", "Ni", "Ni", "Ni", "Ni", "Ni", "Ni", "Ni", "Ni", "Ni", "Ni", "Ni", "Ni", "Ni", "Ni", "Ni", "Ni", "Ni", "Ni", "Ni", "Ni", "Ni", "Ni", "Ni", "Ni", "Ni", "Ni", "Ni", "Ni", "Ni", "Ni", "Ni", "Ni", "Ni", "Ni", "Ni", "Ni", "Ni", "Ni", "Ni", "Ni", "Ni", "Ni", "Ni", "Ni", "Ni", "Ni", "Ni", "Ni", "Ni", "Ni", "Ni", "Ni", "Ni", "Ni", "Ni", "Ni", "Ni", "Ni", "Ni", "Ni", "Ni", "Ni", "Ni", "Ni", "H"], "cell": [[7.378801, -2.4596, 0.0], [2.4596, 7.378801, 0.0], [0.0, 0.0, 17.910358]], "positions": [[7.420116, 2.423638, 14.529004], [2.399118, 2.461909, 14.491517], [2.465575, 4.867653, 14.492156], [4.903103, 2.468824, 14.279798], [7.37587, 0.049925, 14.501294], [8.631291, 3.707094, 16.181019], [3.698634, 3.682037, 16.173798], [6.131418, 1.246644, 16.187601], [1.216833, 1.225223, 16.178638], [8.611531, 1.231148, 16.241133], [7.380483, -2.451777, 0.021121], [7.367809, -0.000506, 0.025126], [7.370664, 2.480956, 0.018529], [2.4698, 2.454858, 0.022955], [2.473359, 4.935746, 0.01979], [1.21363, 1.227679, 1.775346], [8.610124, 1.239986, 1.713124], [8.625105, 3.709771, 1.774296], [3.700583, 3.683056, 1.775245], [6.138212, 1.256434, 1.774262], [2.401131, 2.465181, 3.451846], [2.46371, 4.871888, 3.451657], [7.379166, -2.446039, 3.666483], [7.376186, 0.069345, 3.448365], [7.436764, 2.47175, 3.447941], [2.751749, 5.726173, 12.403263], [7.111022, -0.744621, 12.394125], [6.588584, 2.732902, 12.377886], [8.624648, 1.236953, 12.616655], [3.248515, 2.199608, 12.400418], [6.911858, 1.009257, 10.711673], [1.478613, 2.010563, 10.71678], [8.380657, 2.955193, 10.714399], [2.9395, 3.952621, 10.721337], [7.390816, -2.430996, 10.654286], [8.615733, 1.253973, 8.96394], [3.188165, 2.232625, 8.962326], [2.71712, 5.667029, 8.965271], [7.134831, -0.69944, 8.959935], [6.661135, 2.73456, 8.966362], [2.9377, 3.953164, 7.210467], [4.925331, 2.483942, 7.271216], [6.910934, 1.015344, 7.209423], [1.474577, 2.010519, 7.209714], [8.374103, 2.956762, 7.210764], [7.099623, -0.760347, 5.536696], [6.60173, 2.768912, 5.532991], [8.611236, 1.250173, 5.318577], [3.247378, 2.201114, 5.536335], [2.747716, 5.723904, 5.533403], [2.519327, 0.012046, 14.495001], [7.331006, 4.960169, 14.517532], [4.923797, -0.035062, 14.495946], [7.397827, -2.44351, 14.278764], [4.913464, 4.989224, 14.495438], [3.703307, 1.250879, 16.176573], [6.164212, -1.233679, 16.183745], [3.679908, 6.173845, 16.174081], [6.126107, 3.687992, 16.182628], [3.689172, -1.216204, 16.23895], [4.917018, 2.468692, 0.021422], [4.906102, 4.920623, 0.019811], [2.451237, 0.021841, 0.022735], [7.388053, 4.915312, 0.018699], [4.929655, 0.016512, 0.025446], [6.133233, 3.688009, 1.772823], [3.69018, -1.221511, 1.713845], [3.706599, 1.250784, 1.777099], [6.159822, -1.237995, 1.775637], [3.678142, 6.17449, 1.774593], [7.319918, 4.923474, 3.45207], [4.923775, -0.047952, 3.451688], [4.920532, 2.473451, 3.666383], [4.916544, 4.987938, 3.448485], [2.517514, 0.011523, 3.448726], [5.200355, 0.794612, 12.399473], [4.637117, 4.160184, 12.399981], [1.68243, 0.311842, 12.403902], [3.681468, -1.196081, 12.615621], [8.18179, 4.708661, 12.366414], [4.449566, 5.934832, 10.72162], [6.38797, 4.473584, 10.71279], [3.452399, 0.498153, 10.718845], [5.397428, -0.955325, 10.707818], [4.92134, 2.480301, 10.656469], [3.692679, -1.204324, 8.963639], [8.107838, 4.692478, 8.966532], [5.174097, 0.749838, 8.959615], [4.672388, 4.219481, 8.96525], [1.743206, 0.275074, 8.962106], [5.396989, -0.967233, 7.210798], [7.384388, -2.437222, 7.271936], [4.450514, 5.932847, 7.209815], [6.393661, 4.469295, 7.212237], [3.455089, 0.496254, 7.207962], [4.640353, 4.159364, 5.536575], [1.682076, 0.308018, 5.533214], [3.692635, -1.210239, 5.318677], [8.166242, 4.660184, 5.537119], [5.208072, 0.804937, 5.533373], [7.450009, 3.683131, 13.447709]]}}, {"cell": "Σ5(100) twist boundary with one H", "site": "interstitial, with like sites only 2.12 Å apart, 4 neighbours at 1.69–1.79 Å and the next at 2.23", "energy_from_the_grain_eV": -0.232, "dft_version": "0.2.0", "k_mesh": [4, 4, 2], "energy_eV": -584535.0748973964, "stress_GPa": [[1.5676, -0.017, -0.0011], [-0.017, 1.501, 0.1281], [-0.0011, 0.1281, -0.0741]], "total_site_moment_bohr_magnetons": 80.97, "start_made_by": "relaxation in the learned potential PET-OMat", "start_angstrom": {"symbols": ["Ni", "Ni", "Ni", "Ni", "Ni", "Ni", "Ni", "Ni", "Ni", "Ni", "Ni", "Ni", "Ni", "Ni", "Ni", "Ni", "Ni", "Ni", "Ni", "Ni", "Ni", "Ni", "Ni", "Ni", "Ni", "Ni", "Ni", "Ni", "Ni", "Ni", "Ni", "Ni", "Ni", "Ni", "Ni", "Ni", "Ni", "Ni", "Ni", "Ni", "Ni", "Ni", "Ni", "Ni", "Ni", "Ni", "Ni", "Ni", "Ni", "Ni", "Ni", "Ni", "Ni", "Ni", "Ni", "Ni", "Ni", "Ni", "Ni", "Ni", "Ni", "Ni", "Ni", "Ni", "Ni", "Ni", "Ni", "Ni", "Ni", "Ni", "Ni", "Ni", "Ni", "Ni", "Ni", "Ni", "Ni", "Ni", "Ni", "Ni", "Ni", "Ni", "Ni", "Ni", "Ni", "Ni", "Ni", "Ni", "Ni", "Ni", "Ni", "Ni", "Ni", "Ni", "Ni", "Ni", "Ni", "Ni", "Ni", "Ni", "H"], "cell": [[7.378801, -2.4596, 0.0], [2.4596, 7.378801, 0.0], [0.0, 0.0, 17.910358]], "positions": [[7.414378, 2.450469, 14.507348], [2.401332, 2.436371, 14.489801], [2.488485, 4.852342, 14.500191], [4.915679, 2.467539, 14.276268], [7.376408, 0.047348, 14.503508], [8.626932, 3.702973, 16.175442], [3.705068, 3.665579, 16.175229], [6.13438, 1.24047, 16.17703], [1.2158, 1.213705, 16.17769], [8.61282, 1.222575, 16.235704], [7.380499, -2.462032, 0.017372], [7.367092, -0.00997, 0.017941], [7.373754, 2.470532, 0.015307], [2.472078, 2.44432, 0.017198], [2.474249, 4.926037, 0.014985], [1.215354, 1.218238, 1.768874], [8.613219, 1.230068, 1.709235], [8.627397, 3.69982, 1.773163], [3.701488, 3.673224, 1.771903], [6.139467, 1.246375, 1.771352], [2.400655, 2.453882, 3.450159], [2.467884, 4.863222, 3.453023], [7.378459, -2.449207, 3.663807], [7.379762, 0.060668, 3.442149], [7.437032, 2.460563, 3.44424], [2.752021, 5.753944, 12.395192], [7.093059, -0.745597, 12.396165], [6.586171, 2.791806, 12.400992], [8.602123, 1.218178, 12.59975], [3.251447, 2.219053, 12.394934], [6.902941, 1.028802, 10.717836], [1.471917, 2.024181, 10.716389], [8.364832, 2.976629, 10.705177], [2.936942, 3.968271, 10.713073], [7.383832, -2.415831, 10.655238], [8.608916, 1.268498, 8.963909], [3.185637, 2.2468, 8.964016], [2.712303, 5.682766, 8.964033], [7.129304, -0.682897, 8.96239], [6.654872, 2.748382, 8.962259], [2.932642, 3.967132, 7.211306], [4.92206, 2.497477, 7.269815], [6.905787, 1.028808, 7.206756], [1.470178, 2.023852, 7.2103], [8.369343, 2.970113, 7.208685], [7.094059, -0.747487, 5.535325], [6.598463, 2.785021, 5.526168], [8.60769, 1.257354, 5.317363], [3.243798, 2.217089, 5.538435], [2.741148, 5.736409, 5.531373], [2.515131, -0.008482, 14.495793], [7.322757, 4.919752, 14.49027], [4.925198, -0.054153, 14.484775], [7.385947, -2.431765, 14.281955], [4.926697, 4.972546, 14.498903], [3.706582, 1.23645, 16.170053], [6.158686, -1.245972, 16.173901], [3.681866, 6.160588, 16.174161], [6.135945, 3.676428, 16.175193], [3.694426, -1.231164, 16.233727], [4.921535, 2.455887, 0.018849], [4.909169, 4.908219, 0.016948], [2.454239, 0.009761, 0.017516], [7.390395, 4.905928, 0.017793], [4.931627, 0.007366, 0.020001], [6.135235, 3.677859, 1.76927], [3.693637, -1.230434, 1.71038], [3.707459, 1.240874, 1.774714], [6.161299, -1.246373, 1.772811], [3.679407, 6.164874, 1.770573], [7.320709, 4.912667, 3.450623], [4.926944, -0.056289, 3.452962], [4.918875, 2.470244, 3.663639], [4.92049, 4.97956, 3.441846], [2.516866, 0.001036, 3.444218], [5.204147, 0.817214, 12.402722], [4.632728, 4.179238, 12.397246], [1.683691, 0.334946, 12.408841], [3.685547, -1.19831, 12.616883], [8.152726, 4.700458, 12.38224], [4.447156, 5.953352, 10.719036], [6.384823, 4.48814, 10.714951], [3.450958, 0.513792, 10.72195], [5.391535, -0.946416, 10.71356], [4.922705, 2.498674, 10.658145], [3.688733, -1.188417, 8.962276], [8.102849, 4.708985, 8.963124], [5.16978, 0.762952, 8.962352], [4.669506, 4.236222, 8.962957], [1.738843, 0.289365, 8.96267], [5.392201, -0.95188, 7.210734], [7.381888, -2.421789, 7.270884], [4.445833, 5.9479, 7.206679], [6.3886, 4.483496, 7.210119], [3.450145, 0.510906, 7.206796], [4.633649, 4.172064, 5.53503], [1.678883, 0.324399, 5.526392], [3.688778, -1.202412, 5.317092], [8.163357, 4.676851, 5.539463], [5.202034, 0.817731, 5.530451], [8.697406, 2.748227, 13.309333]]}, "relaxed_by_dft_angstrom": {"symbols": ["Ni", "Ni", "Ni", "Ni", "Ni", "Ni", "Ni", "Ni", "Ni", "Ni", "Ni", "Ni", "Ni", "Ni", "Ni", "Ni", "Ni", "Ni", "Ni", "Ni", "Ni", "Ni", "Ni", "Ni", "Ni", "Ni", "Ni", "Ni", "Ni", "Ni", "Ni", "Ni", "Ni", "Ni", "Ni", "Ni", "Ni", "Ni", "Ni", "Ni", "Ni", "Ni", "Ni", "Ni", "Ni", "Ni", "Ni", "Ni", "Ni", "Ni", "Ni", "Ni", "Ni", "Ni", "Ni", "Ni", "Ni", "Ni", "Ni", "Ni", "Ni", "Ni", "Ni", "Ni", "Ni", "Ni", "Ni", "Ni", "Ni", "Ni", "Ni", "Ni", "Ni", "Ni", "Ni", "Ni", "Ni", "Ni", "Ni", "Ni", "Ni", "Ni", "Ni", "Ni", "Ni", "Ni", "Ni", "Ni", "Ni", "Ni", "Ni", "Ni", "Ni", "Ni", "Ni", "Ni", "Ni", "Ni", "Ni", "Ni", "H"], "cell": [[7.378801, -2.4596, 0.0], [2.4596, 7.378801, 0.0], [0.0, 0.0, 17.910358]], "positions": [[7.414378, 2.450469, 14.507348], [2.401332, 2.436371, 14.489801], [2.488485, 4.852342, 14.500191], [4.915679, 2.467539, 14.276268], [7.376408, 0.047348, 14.503508], [8.626932, 3.702973, 16.175442], [3.705068, 3.665579, 16.175229], [6.13438, 1.24047, 16.17703], [1.2158, 1.213705, 16.17769], [8.61282, 1.222575, 16.235704], [7.380499, -2.462032, 0.017372], [7.367092, -0.00997, 0.017941], [7.373754, 2.470532, 0.015307], [2.472078, 2.44432, 0.017198], [2.474249, 4.926037, 0.014985], [1.215354, 1.218238, 1.768874], [8.613219, 1.230068, 1.709235], [8.627397, 3.69982, 1.773163], [3.701488, 3.673224, 1.771903], [6.139467, 1.246375, 1.771352], [2.400655, 2.453882, 3.450159], [2.467884, 4.863222, 3.453023], [7.378459, -2.449207, 3.663807], [7.379762, 0.060668, 3.442149], [7.437032, 2.460563, 3.44424], [2.752021, 5.753944, 12.395192], [7.093059, -0.745597, 12.396165], [6.586171, 2.791806, 12.400992], [8.602123, 1.218178, 12.59975], [3.251447, 2.219053, 12.394934], [6.902941, 1.028802, 10.717836], [1.471917, 2.024181, 10.716389], [8.364832, 2.976629, 10.705177], [2.936942, 3.968271, 10.713073], [7.383832, -2.415831, 10.655238], [8.608916, 1.268498, 8.963909], [3.185637, 2.2468, 8.964016], [2.712303, 5.682766, 8.964033], [7.129304, -0.682897, 8.96239], [6.654872, 2.748382, 8.962259], [2.932642, 3.967132, 7.211306], [4.92206, 2.497477, 7.269815], [6.905787, 1.028808, 7.206756], [1.470178, 2.023852, 7.2103], [8.369343, 2.970113, 7.208685], [7.094059, -0.747487, 5.535325], [6.598463, 2.785021, 5.526168], [8.60769, 1.257354, 5.317363], [3.243798, 2.217089, 5.538435], [2.741148, 5.736409, 5.531373], [2.515131, -0.008482, 14.495793], [7.322757, 4.919752, 14.49027], [4.925198, -0.054153, 14.484775], [7.385947, -2.431765, 14.281955], [4.926697, 4.972546, 14.498903], [3.706582, 1.23645, 16.170053], [6.158686, -1.245972, 16.173901], [3.681866, 6.160588, 16.174161], [6.135945, 3.676428, 16.175193], [3.694426, -1.231164, 16.233727], [4.921535, 2.455887, 0.018849], [4.909169, 4.908219, 0.016948], [2.454239, 0.009761, 0.017516], [7.390395, 4.905928, 0.017793], [4.931627, 0.007366, 0.020001], [6.135235, 3.677859, 1.76927], [3.693637, -1.230434, 1.71038], [3.707459, 1.240874, 1.774714], [6.161299, -1.246373, 1.772811], [3.679407, 6.164874, 1.770573], [7.320709, 4.912667, 3.450623], [4.926944, -0.056289, 3.452962], [4.918875, 2.470244, 3.663639], [4.92049, 4.97956, 3.441846], [2.516866, 0.001036, 3.444218], [5.204147, 0.817214, 12.402722], [4.632728, 4.179238, 12.397246], [1.683691, 0.334946, 12.408841], [3.685547, -1.19831, 12.616883], [8.152726, 4.700458, 12.38224], [4.447156, 5.953352, 10.719036], [6.384823, 4.48814, 10.714951], [3.450958, 0.513792, 10.72195], [5.391535, -0.946416, 10.71356], [4.922705, 2.498674, 10.658145], [3.688733, -1.188417, 8.962276], [8.102849, 4.708985, 8.963124], [5.16978, 0.762952, 8.962352], [4.669506, 4.236222, 8.962957], [1.738843, 0.289365, 8.96267], [5.392201, -0.95188, 7.210734], [7.381888, -2.421789, 7.270884], [4.445833, 5.9479, 7.206679], [6.3886, 4.483496, 7.210119], [3.450145, 0.510906, 7.206796], [4.633649, 4.172064, 5.53503], [1.678883, 0.324399, 5.526392], [3.688778, -1.202412, 5.317092], [8.163357, 4.676851, 5.539463], [5.202034, 0.817731, 5.530451], [8.697406, 2.748227, 13.309333]]}}, {"cell": "Σ5(100) twist boundary with one H", "site": "interstitial, 6 neighbours at 1.70–1.99 Å and the next at 3.14", "energy_from_the_grain_eV": -0.14, "dft_version": "0.2.0", "k_mesh": [4, 4, 2], "energy_eV": -584534.9822552713, "stress_GPa": [[1.4459, -0.0, -0.0], [-0.0, 1.4459, 0.0], [-0.0, 0.0, -0.1372]], "total_site_moment_bohr_magnetons": 80.84, "start_made_by": "relaxation in the learned potential PET-OMat", "start_angstrom": {"symbols": ["Ni", "Ni", "Ni", "Ni", "Ni", "Ni", "Ni", "Ni", "Ni", "Ni", "Ni", "Ni", "Ni", "Ni", "Ni", "Ni", "Ni", "Ni", "Ni", "Ni", "Ni", "Ni", "Ni", "Ni", "Ni", "Ni", "Ni", "Ni", "Ni", "Ni", "Ni", "Ni", "Ni", "Ni", "Ni", "Ni", "Ni", "Ni", "Ni", "Ni", "Ni", "Ni", "Ni", "Ni", "Ni", "Ni", "Ni", "Ni", "Ni", "Ni", "Ni", "Ni", "Ni", "Ni", "Ni", "Ni", "Ni", "Ni", "Ni", "Ni", "Ni", "Ni", "Ni", "Ni", "Ni", "Ni", "Ni", "Ni", "Ni", "Ni", "Ni", "Ni", "Ni", "Ni", "Ni", "Ni", "Ni", "Ni", "Ni", "Ni", "Ni", "Ni", "Ni", "Ni", "Ni", "Ni", "Ni", "Ni", "Ni", "Ni", "Ni", "Ni", "Ni", "Ni", "Ni", "Ni", "Ni", "Ni", "Ni", "Ni", "H"], "cell": [[7.378801, -2.4596, 0.0], [2.4596, 7.378801, 0.0], [0.0, 0.0, 17.910358]], "positions": [[7.45246, 2.473921, 14.505253], [2.392816, 2.477921, 14.505253], [2.475972, 4.878228, 14.489788], [4.922638, 2.475921, 14.336624], [7.369303, 0.073614, 14.489788], [8.632207, 3.716613, 16.173439], [3.70268, 3.694251, 16.178569], [6.142595, 1.257592, 16.178569], [1.213068, 1.235229, 16.173439], [8.612038, 1.246121, 16.237271], [7.382238, -2.443279, 0.019138], [7.369496, 0.006079, 0.019644], [7.374245, 2.488281, 0.018894], [2.471031, 2.463561, 0.018894], [2.475781, 4.945763, 0.019644], [1.216915, 1.234902, 1.77353], [8.612038, 1.246121, 1.710973], [8.62836, 3.71694, 1.77353], [3.703759, 3.68923, 1.772619], [6.141517, 1.262612, 1.772619], [2.404981, 2.472271, 3.448203], [2.466328, 4.876878, 3.448375], [7.382238, -2.443279, 3.665477], [7.378947, 0.074964, 3.448375], [7.440295, 2.479572, 3.448203], [2.727177, 5.719949, 12.395767], [7.118099, -0.768107, 12.395767], [6.642127, 2.771513, 12.402003], [8.612038, 1.246121, 12.620309], [3.20315, 2.180329, 12.402003], [6.920129, 1.003556, 10.715849], [1.474541, 1.995826, 10.714573], [8.370735, 2.956016, 10.714573], [2.925146, 3.948287, 10.715849], [7.382238, -2.443279, 10.652529], [8.612038, 1.246121, 8.961695], [3.186597, 2.22377, 8.965501], [2.712222, 5.658731, 8.96034], [7.133053, -0.706888, 8.96034], [6.658678, 2.728072, 8.965501], [2.936416, 3.944551, 7.209449], [4.922638, 2.475921, 7.271469], [6.908859, 1.007292, 7.209449], [1.473809, 2.003075, 7.208737], [8.371467, 2.948767, 7.208737], [7.098596, -0.765813, 5.533676], [6.599333, 2.759653, 5.533313], [8.612038, 1.246121, 5.31734], [3.245944, 2.192189, 5.533313], [2.74668, 5.717655, 5.533676], [2.520331, 0.029255, 14.489788], [7.324945, 4.922587, 14.489788], [4.920639, -0.053901, 14.505253], [7.382238, -2.443279, 14.274112], [4.924638, 5.005743, 14.505253], [3.704309, 1.255964, 16.178569], [6.163329, -1.233648, 16.173439], [3.681947, 6.185491, 16.173439], [6.140968, 3.695879, 16.178569], [3.692838, -1.213479, 16.237271], [4.922638, 2.475921, 0.01905], [4.910278, 4.927529, 0.018894], [2.452795, 0.029065, 0.019644], [7.392481, 4.922778, 0.019644], [4.934997, 0.024314, 0.018894], [6.135947, 3.6948, 1.772619], [3.692838, -1.213479, 1.710973], [3.70933, 1.257043, 1.772619], [6.163656, -1.229802, 1.77353], [3.68162, 6.181644, 1.77353], [7.323595, 4.932231, 3.448375], [4.926289, -0.041736, 3.448203], [4.922638, 2.475921, 3.664423], [4.918988, 4.993578, 3.448203], [2.521681, 0.019611, 3.448375], [5.21823, 0.756433, 12.402003], [4.627046, 4.195409, 12.402003], [1.678609, 0.280461, 12.395767], [3.692838, -1.213479, 12.620309], [8.166666, 4.671381, 12.395767], [4.442544, 5.924018, 10.714573], [6.395003, 4.473413, 10.715849], [3.450271, 0.47843, 10.715849], [5.402733, -0.972176, 10.714573], [4.922638, 2.475921, 10.649658], [3.692838, -1.213479, 8.961695], [8.105449, 4.686338, 8.96034], [5.174789, 0.739882, 8.965501], [4.670487, 4.211961, 8.965501], [1.739828, 0.265505, 8.96034], [5.395484, -0.972908, 7.208737], [7.382238, -2.443279, 7.26972], [4.449793, 5.92475, 7.208737], [6.391267, 4.462142, 7.209449], [3.454007, 0.4897, 7.209449], [4.638906, 4.152615, 5.533313], [1.680903, 0.299964, 5.533676], [3.692838, -1.213479, 5.31734], [8.164372, 4.651878, 5.533676], [5.20637, 0.799228, 5.533313], [4.922638, 2.475921, 12.636013]]}, "relaxed_by_dft_angstrom": {"symbols": ["Ni", "Ni", "Ni", "Ni", "Ni", "Ni", "Ni", "Ni", "Ni", "Ni", "Ni", "Ni", "Ni", "Ni", "Ni", "Ni", "Ni", "Ni", "Ni", "Ni", "Ni", "Ni", "Ni", "Ni", "Ni", "Ni", "Ni", "Ni", "Ni", "Ni", "Ni", "Ni", "Ni", "Ni", "Ni", "Ni", "Ni", "Ni", "Ni", "Ni", "Ni", "Ni", "Ni", "Ni", "Ni", "Ni", "Ni", "Ni", "Ni", "Ni", "Ni", "Ni", "Ni", "Ni", "Ni", "Ni", "Ni", "Ni", "Ni", "Ni", "Ni", "Ni", "Ni", "Ni", "Ni", "Ni", "Ni", "Ni", "Ni", "Ni", "Ni", "Ni", "Ni", "Ni", "Ni", "Ni", "Ni", "Ni", "Ni", "Ni", "Ni", "Ni", "Ni", "Ni", "Ni", "Ni", "Ni", "Ni", "Ni", "Ni", "Ni", "Ni", "Ni", "Ni", "Ni", "Ni", "Ni", "Ni", "Ni", "Ni", "H"], "cell": [[7.378801, -2.4596, 0.0], [2.4596, 7.378801, 0.0], [0.0, 0.0, 17.910358]], "positions": [[7.45246, 2.473921, 14.505253], [2.392816, 2.477921, 14.505253], [2.475972, 4.878228, 14.489788], [4.922638, 2.475921, 14.336624], [7.369304, 0.073614, 14.489788], [8.632207, 3.716613, 16.173439], [3.70268, 3.694251, 16.178569], [6.142595, 1.257592, 16.178569], [1.213068, 1.23523, 16.173439], [8.612038, 1.246121, 16.237271], [7.382238, -2.443279, 0.019138], [7.369495, 0.006079, 0.019644], [7.374245, 2.488281, 0.018894], [2.471031, 2.463561, 0.018894], [2.475781, 4.945764, 0.019644], [1.216915, 1.234903, 1.77353], [8.612038, 1.246121, 1.710973], [8.628361, 3.71694, 1.77353], [3.703759, 3.68923, 1.772619], [6.141517, 1.262612, 1.772619], [2.404981, 2.472271, 3.448203], [2.466328, 4.876878, 3.448375], [7.382238, -2.443279, 3.665477], [7.378948, 0.074964, 3.448375], [7.440295, 2.479572, 3.448203], [2.727177, 5.719949, 12.395767], [7.118098, -0.768107, 12.395767], [6.642126, 2.771513, 12.402003], [8.612038, 1.246121, 12.620309], [3.20315, 2.180329, 12.402003], [6.920129, 1.003555, 10.715849], [1.474541, 1.995826, 10.714573], [8.370735, 2.956016, 10.714573], [2.925146, 3.948287, 10.715849], [7.382238, -2.443279, 10.652529], [8.612038, 1.246121, 8.961695], [3.186598, 2.22377, 8.965501], [2.712222, 5.658731, 8.96034], [7.133054, -0.706889, 8.96034], [6.658678, 2.728072, 8.965501], [2.936417, 3.944551, 7.209449], [4.922638, 2.475921, 7.271469], [6.908859, 1.007291, 7.209449], [1.473809, 2.003075, 7.208737], [8.371467, 2.948767, 7.208737], [7.098595, -0.765813, 5.533676], [6.599332, 2.759653, 5.533313], [8.612038, 1.246121, 5.31734], [3.245944, 2.192189, 5.533313], [2.74668, 5.717655, 5.533676], [2.520331, 0.029255, 14.489788], [7.324945, 4.922587, 14.489788], [4.920638, -0.053901, 14.505253], [7.382238, -2.443279, 14.274112], [4.924638, 5.005743, 14.505253], [3.704308, 1.255964, 16.178569], [6.163329, -1.233648, 16.173439], [3.681946, 6.185491, 16.173439], [6.140967, 3.695879, 16.178569], [3.692838, -1.213479, 16.237271], [4.922638, 2.475921, 0.01905], [4.910278, 4.927528, 0.018894], [2.452795, 0.029064, 0.019644], [7.39248, 4.922778, 0.019644], [4.934998, 0.024314, 0.018894], [6.135947, 3.6948, 1.772619], [3.692838, -1.213479, 1.710973], [3.709329, 1.257042, 1.772619], [6.163656, -1.229802, 1.77353], [3.681619, 6.181644, 1.77353], [7.323595, 4.932231, 3.448375], [4.926288, -0.041736, 3.448203], [4.922638, 2.475921, 3.664423], [4.918987, 4.993578, 3.448203], [2.521681, 0.019611, 3.448375], [5.21823, 0.756433, 12.402003], [4.627046, 4.195409, 12.402003], [1.67861, 0.280461, 12.395767], [3.692838, -1.213479, 12.620309], [8.166666, 4.671382, 12.395767], [4.442543, 5.924018, 10.714573], [6.395004, 4.473413, 10.715849], [3.450272, 0.47843, 10.715849], [5.402733, -0.972176, 10.714573], [4.922638, 2.475921, 10.649658], [3.692838, -1.213479, 8.961695], [8.105448, 4.686337, 8.96034], [5.174789, 0.739881, 8.965501], [4.670487, 4.211961, 8.965501], [1.739828, 0.265505, 8.96034], [5.395484, -0.972908, 7.208737], [7.382238, -2.443279, 7.26972], [4.449792, 5.92475, 7.208737], [6.391268, 4.462142, 7.209449], [3.454008, 0.4897, 7.209449], [4.638906, 4.152615, 5.533313], [1.680904, 0.299964, 5.533676], [3.692838, -1.213479, 5.31734], [8.164372, 4.651879, 5.533676], [5.20637, 0.799227, 5.533313], [4.922638, 2.475921, 12.636013]]}}], "run_times": ["r²SCAN equation of state in the DFT code (1 atoms): 30 s on 16 vCPUs (AMD EPYC).", "vibrations with the learned potential PET-OMat (108 atoms): 71 s on 16 vCPUs (AMD EPYC).", "search for sites, and vibrations, with the learned potential PET-OMat, 4 runs (88 to 108 atoms): 135 to 275 s each on 16 vCPUs (AMD EPYC).", "r²SCAN relaxation, 5 runs (100 to 109 atoms): 260 to 2,452 s each on 16 vCPUs (AMD EPYC, Intel Xeon).", "search for the boundary's structure with the learned potential PET-OMat, 3 runs (88 to 100 atoms): 43 to 80 s each on 16 vCPUs (AMD EPYC, Intel Xeon).", "r²SCAN relaxation, 11 runs (88 to 101 atoms): 182 to 2,257 s each on 60 vCPUs (AMD EPYC)."]}